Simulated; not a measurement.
{"material": "In in Ni at 550 K", "family": "solutes at the grain boundaries of a chip's metals", "design": {"metal": "Ni", "solute": "In", "kelvin": 550}, "subject": "A solute's segregation to high-angle grain boundaries of a metal", "method": "The DFT code: r²SCAN with PAW at 420 eV and Gaussian smearing of 0.2 eV, extrapolated to none, with spin where the host is Ni, and a starting spin on solutes that may keep one. One solute lies in a cube of 108 atoms, or at one of three high-angle boundaries in a periodic bicrystal of 88 to 100. The learned potential PET-OMat (or PET-MAD, for O and F in Ni) picks up to four sites at each, and DFT relaxes them. The boundaries' widths, the harmonic vibrations and the thermal expansion come from such a potential. White and Coghlan's isotherm combines the sites. Each energy is corrected, from DFT's stress, for the strain that the cell would release if the grain could swell or the boundary widen. The boundary's stiffness is the potential's.", "check_against_measurements": {"summary": "Fourteen pairs, eleven in Cu or Ni and one each in Al, Pt and Nb, were compared with tracer diffusion, Auger spectra, microanalysis and boundary energies (among them Divinski and co-workers' on Ag, Bi, Ge and Ni in Cu), whose methods can differ by 0.3 eV, and by 0.9 for Fe in Cu. The change between two solutes, which was tested only in Cu and Ni, was 0.28 eV off, against 0.46 for predicting no change (in Cu alone, 0.27 against 0.34), with 17 of 18 large changes in the right direction, and our values were on average 0.2 eV too strong, and up to 0.5, or 0.7 for Co in Nb, a metal that isn't offered because one of our boundaries in it is unsound. The measured values were about 0.6 of ours, so the error grows with the strength, and none stronger than −1.1 eV was checked outside Fe. In Fe, which isn't offered, ten pairs did worse than predicting no change (0.55 against 0.35). Six more pairs, whose measurements are probably only bounds, came out 0.2 to 0.7 eV stronger than those, and nothing checks a solute in Ag, the deepest site or the added volume. The clean boundaries' energies, which the reports print, failed a check against hot metals (0.92 J/m² in Cu, against 0.63).", "properties": {"free energy of segregation to the boundaries": {"bar": "missed, with an error in a change of 0.28 eV on the fourteen pairs that we picked after seeing the measurements and before calculating, which is just at the bar and beats the 0.46 of predicting no change, and of 0.47 eV, with 12 of 18 large changes in the right direction, under the rules as first written, where predicting no change gives 0.39", "least_change_taken_as_resolved": "0.55 eV"}}, "failed": {"a clean boundary's energy": "an error in a change of 0.60 in the logarithm, against a bar of 0.30 and 0.50 for predicting no change"}}, "limits": "Three ordered boundaries stand for a polycrystal's. The sites fill independently, so solutes neither attract nor repel one another, beyond their own images 7 to 10 Å away. Whether the solute would dissolve or precipitate isn't tested. A site is set aside if the boundary rebuilds around it and stays so without the solute. In the small cell one grain can slide about 1 Å towards a solute. Such sites are kept, and their number is rough. A solute with no preference comes out near −0.05 eV, since the sites that are counted can make several monolayers. A solute with spin starts from one state in each cell, and no lower one is sought. In test cells of non-magnetic metals, of which only Cu's had a grain boundary, other starts lowered none by more than 0.13 eV, except Co in Au (0.7 eV).", "values": [{"property": "volume that one dissolved atom adds", "value": 8.684, "unit": "Å³"}, {"property": "free energy of segregation to the boundaries", "value": -0.766, "unit": "eV"}, {"property": "segregation energy at the deepest site that was calculated", "value": -1.077, "unit": "eV"}], "free_energy_of_segregation_eV_by_kelvin": {"400": -0.778, "500": -0.77, "600": -0.761, "700": -0.75, "800": -0.739, "900": -0.728}, "report": "Ni is fcc here, with a = 3.478 Å and a bulk modulus of 220 GPa, and is ferromagnetic, with 0.80 µB an atom.\nIn the grain, In (in place of one Ni, 12 neighbours at 2.54 Å and the next at 3.48) changes the volume by +8.68 Å³, or +83% of one Ni atom's. The learned potential PET-OMat relaxed that cell, and r²SCAN's forces on it were too small to ask for a further step.\nThe energy to move one In from the grain to each site, without vibrations, so that a negative one attracts it. The learned potential PET-OMat picked and first relaxed these sites, and r²SCAN in the DFT code relaxed them further wherever its forces asked for that. A site's number names a place in that clean boundary, and is the same for every solute in this metal. Its count can take in other sites that are nearly alike.\n  Σ5(210) tilt, clean 1.42 J/m² at 0 K:\n    -1.08 eV, counted as 7.4 sites/nm² (in place of one Ni, 0.0 Å from site 3, 12 neighbours at 2.63–2.67 Å and the next at 3.46)\n    -0.75 eV, counted as 14.8 sites/nm² (in place of one Ni, 0.4 Å from site 2, 15 neighbours at 2.50–3.23 Å and the next at 3.46)\n  Σ9(221) tilt, clean 1.30 J/m² at 0 K:\n    -0.53 eV, counted as 11.0 sites/nm² (in place of one Ni, 0.3 Å from site 2, with like sites only 2.46 Å apart, 11 neighbours at 2.40–2.77 Å and the next at 3.15)\n    -0.43 eV, counted as 11.0 sites/nm² (in place of one Ni, 0.2 Å from site 3, with like sites only 2.46 Å apart, 13 neighbours at 2.50–3.15 Å and the next at 3.58)\n    -0.25 eV, counted as 11.0 sites/nm² (in place of one Ni, 0.2 Å from site 4, with like sites only 2.46 Å apart, 11 neighbours at 2.49–2.70 Å and the next at 3.26)\n  Σ5(100) twist, clean 1.24 J/m² at 0 K:\n    -0.89 eV, counted as 6.6 sites/nm² (in place of one Ni, with the grains slid, 12 neighbours at 2.61–2.64 Å and the next at 3.41)\n    Sites set aside, since the metal stayed rebuilt in the potential once the solute was gone: 2.\nTo the three boundaries together, at 550 K and a quarter of a monolayer, the free energy of segregation is -0.77 eV. It would be -0.79 without the vibrations and thermal expansion, which are the learned potential's, on the structures that it relaxed.", "cells": [{"cell": "clean grain", "dft_version": "0.2.0", "k_mesh": [6, 6, 6], "energy_eV": -631290.782181443, "stress_GPa": [[-0.0694, 0.0, 0.0], [0.0, -0.0694, -0.0], [0.0, -0.0, -0.0694]], "total_site_moment_bohr_magnetons": 86.29, "start_made_by": "the ideal lattice", "start_angstrom": {"symbols": ["Ni", "Ni", "Ni", "Ni", "Ni", "Ni", "Ni", "Ni", "Ni", "Ni", "Ni", "Ni", "Ni", "Ni", "Ni", "Ni", "Ni", "Ni", "Ni", "Ni", "Ni", "Ni", "Ni", "Ni", "Ni", "Ni", "Ni", "Ni", "Ni", "Ni", "Ni", "Ni", "Ni", "Ni", "Ni", "Ni", "Ni", "Ni", "Ni", "Ni", "Ni", "Ni", "Ni", "Ni", "Ni", "Ni", "Ni", "Ni", "Ni", "Ni", "Ni", "Ni", "Ni", "Ni", "Ni", "Ni", "Ni", "Ni", "Ni", "Ni", "Ni", "Ni", "Ni", "Ni", "Ni", "Ni", "Ni", "Ni", "Ni", "Ni", "Ni", "Ni", "Ni", "Ni", "Ni", "Ni", "Ni", "Ni", "Ni", "Ni", "Ni", "Ni", "Ni", "Ni", "Ni", "Ni", "Ni", "Ni", "Ni", "Ni", "Ni", "Ni", "Ni", "Ni", "Ni", "Ni", "Ni", "Ni", "Ni", "Ni", "Ni", "Ni", "Ni", "Ni", "Ni", "Ni", "Ni", "Ni"], "cell": [[10.4352, 0.0, 0.0], [0.0, 10.4352, 0.0], [0.0, 0.0, 10.4352]], "positions": [[0.0, 0.0, 0.0], [0.0, 1.7392, 1.7392], [1.7392, 0.0, 1.7392], [1.7392, 1.7392, 0.0], [0.0, 0.0, 3.4784], [0.0, 1.7392, 5.2176], [1.7392, 0.0, 5.2176], [1.7392, 1.7392, 3.4784], [0.0, 0.0, 6.9568], [0.0, 1.7392, 8.696], [1.7392, 0.0, 8.696], [1.7392, 1.7392, 6.9568], [0.0, 3.4784, 0.0], [0.0, 5.2176, 1.7392], [1.7392, 3.4784, 1.7392], [1.7392, 5.2176, 0.0], [0.0, 3.4784, 3.4784], [0.0, 5.2176, 5.2176], [1.7392, 3.4784, 5.2176], [1.7392, 5.2176, 3.4784], [0.0, 3.4784, 6.9568], [0.0, 5.2176, 8.696], [1.7392, 3.4784, 8.696], [1.7392, 5.2176, 6.9568], [0.0, 6.9568, 0.0], [0.0, 8.696, 1.7392], [1.7392, 6.9568, 1.7392], [1.7392, 8.696, 0.0], [0.0, 6.9568, 3.4784], [0.0, 8.696, 5.2176], [1.7392, 6.9568, 5.2176], [1.7392, 8.696, 3.4784], [0.0, 6.9568, 6.9568], [0.0, 8.696, 8.696], [1.7392, 6.9568, 8.696], [1.7392, 8.696, 6.9568], [3.4784, 0.0, 0.0], [3.4784, 1.7392, 1.7392], [5.2176, 0.0, 1.7392], [5.2176, 1.7392, 0.0], [3.4784, 0.0, 3.4784], [3.4784, 1.7392, 5.2176], [5.2176, 0.0, 5.2176], [5.2176, 1.7392, 3.4784], [3.4784, 0.0, 6.9568], [3.4784, 1.7392, 8.696], [5.2176, 0.0, 8.696], [5.2176, 1.7392, 6.9568], [3.4784, 3.4784, 0.0], [3.4784, 5.2176, 1.7392], [5.2176, 3.4784, 1.7392], [5.2176, 5.2176, 0.0], [3.4784, 3.4784, 3.4784], [3.4784, 5.2176, 5.2176], [5.2176, 3.4784, 5.2176], [5.2176, 5.2176, 3.4784], [3.4784, 3.4784, 6.9568], [3.4784, 5.2176, 8.696], [5.2176, 3.4784, 8.696], [5.2176, 5.2176, 6.9568], [3.4784, 6.9568, 0.0], [3.4784, 8.696, 1.7392], [5.2176, 6.9568, 1.7392], [5.2176, 8.696, 0.0], [3.4784, 6.9568, 3.4784], [3.4784, 8.696, 5.2176], [5.2176, 6.9568, 5.2176], [5.2176, 8.696, 3.4784], [3.4784, 6.9568, 6.9568], [3.4784, 8.696, 8.696], [5.2176, 6.9568, 8.696], [5.2176, 8.696, 6.9568], [6.9568, 0.0, 0.0], [6.9568, 1.7392, 1.7392], [8.696, 0.0, 1.7392], [8.696, 1.7392, 0.0], [6.9568, 0.0, 3.4784], [6.9568, 1.7392, 5.2176], [8.696, 0.0, 5.2176], [8.696, 1.7392, 3.4784], [6.9568, 0.0, 6.9568], [6.9568, 1.7392, 8.696], [8.696, 0.0, 8.696], [8.696, 1.7392, 6.9568], [6.9568, 3.4784, 0.0], [6.9568, 5.2176, 1.7392], [8.696, 3.4784, 1.7392], [8.696, 5.2176, 0.0], [6.9568, 3.4784, 3.4784], [6.9568, 5.2176, 5.2176], [8.696, 3.4784, 5.2176], [8.696, 5.2176, 3.4784], [6.9568, 3.4784, 6.9568], [6.9568, 5.2176, 8.696], [8.696, 3.4784, 8.696], [8.696, 5.2176, 6.9568], [6.9568, 6.9568, 0.0], [6.9568, 8.696, 1.7392], [8.696, 6.9568, 1.7392], [8.696, 8.696, 0.0], [6.9568, 6.9568, 3.4784], [6.9568, 8.696, 5.2176], [8.696, 6.9568, 5.2176], [8.696, 8.696, 3.4784], [6.9568, 6.9568, 6.9568], [6.9568, 8.696, 8.696], [8.696, 6.9568, 8.696], [8.696, 8.696, 6.9568]]}, "relaxed_by_dft_angstrom": {"symbols": ["Ni", "Ni", "Ni", "Ni", "Ni", "Ni", "Ni", "Ni", "Ni", "Ni", "Ni", "Ni", "Ni", "Ni", "Ni", "Ni", "Ni", "Ni", "Ni", "Ni", "Ni", "Ni", "Ni", "Ni", "Ni", "Ni", "Ni", "Ni", "Ni", "Ni", "Ni", "Ni", "Ni", "Ni", "Ni", "Ni", "Ni", "Ni", "Ni", "Ni", "Ni", "Ni", "Ni", "Ni", "Ni", "Ni", "Ni", "Ni", "Ni", "Ni", "Ni", "Ni", "Ni", "Ni", "Ni", "Ni", "Ni", "Ni", "Ni", "Ni", "Ni", "Ni", "Ni", "Ni", "Ni", "Ni", "Ni", "Ni", "Ni", "Ni", "Ni", "Ni", "Ni", "Ni", "Ni", "Ni", "Ni", "Ni", "Ni", "Ni", "Ni", "Ni", "Ni", "Ni", "Ni", "Ni", "Ni", "Ni", "Ni", "Ni", "Ni", "Ni", "Ni", "Ni", "Ni", "Ni", "Ni", "Ni", "Ni", "Ni", "Ni", "Ni", "Ni", "Ni", "Ni", "Ni", "Ni", "Ni"], "cell": [[10.4352, 0.0, 0.0], [0.0, 10.4352, 0.0], [0.0, 0.0, 10.4352]], "positions": [[-0.0, -0.0, -0.0], [-0.0, 1.7392, 1.7392], [1.7392, -0.0, 1.7392], [1.7392, 1.7392, -0.0], [-0.0, -0.0, 3.4784], [-0.0, 1.7392, 5.2176], [1.7392, -0.0, 5.2176], [1.7392, 1.7392, 3.4784], [-0.0, -0.0, 6.9568], [-0.0, 1.7392, 8.696], [1.7392, -0.0, 8.696], [1.7392, 1.7392, 6.9568], [-0.0, 3.4784, -0.0], [-0.0, 5.2176, 1.7392], [1.7392, 3.4784, 1.7392], [1.7392, 5.2176, -0.0], [-0.0, 3.4784, 3.4784], [-0.0, 5.2176, 5.2176], [1.7392, 3.4784, 5.2176], [1.7392, 5.2176, 3.4784], [-0.0, 3.4784, 6.9568], [-0.0, 5.2176, 8.696], [1.7392, 3.4784, 8.696], [1.7392, 5.2176, 6.9568], [-0.0, 6.9568, -0.0], [-0.0, 8.696, 1.7392], [1.7392, 6.9568, 1.7392], [1.7392, 8.696, -0.0], [-0.0, 6.9568, 3.4784], [-0.0, 8.696, 5.2176], [1.7392, 6.9568, 5.2176], [1.7392, 8.696, 3.4784], [-0.0, 6.9568, 6.9568], [-0.0, 8.696, 8.696], [1.7392, 6.9568, 8.696], [1.7392, 8.696, 6.9568], [3.4784, -0.0, -0.0], [3.4784, 1.7392, 1.7392], [5.2176, -0.0, 1.7392], [5.2176, 1.7392, -0.0], [3.4784, -0.0, 3.4784], [3.4784, 1.7392, 5.2176], [5.2176, -0.0, 5.2176], [5.2176, 1.7392, 3.4784], [3.4784, -0.0, 6.9568], [3.4784, 1.7392, 8.696], [5.2176, -0.0, 8.696], [5.2176, 1.7392, 6.9568], [3.4784, 3.4784, -0.0], [3.4784, 5.2176, 1.7392], [5.2176, 3.4784, 1.7392], [5.2176, 5.2176, -0.0], [3.4784, 3.4784, 3.4784], [3.4784, 5.2176, 5.2176], [5.2176, 3.4784, 5.2176], [5.2176, 5.2176, 3.4784], [3.4784, 3.4784, 6.9568], [3.4784, 5.2176, 8.696], [5.2176, 3.4784, 8.696], [5.2176, 5.2176, 6.9568], [3.4784, 6.9568, -0.0], [3.4784, 8.696, 1.7392], [5.2176, 6.9568, 1.7392], [5.2176, 8.696, -0.0], [3.4784, 6.9568, 3.4784], [3.4784, 8.696, 5.2176], [5.2176, 6.9568, 5.2176], [5.2176, 8.696, 3.4784], [3.4784, 6.9568, 6.9568], [3.4784, 8.696, 8.696], [5.2176, 6.9568, 8.696], [5.2176, 8.696, 6.9568], [6.9568, -0.0, -0.0], [6.9568, 1.7392, 1.7392], [8.696, -0.0, 1.7392], [8.696, 1.7392, -0.0], [6.9568, -0.0, 3.4784], [6.9568, 1.7392, 5.2176], [8.696, -0.0, 5.2176], [8.696, 1.7392, 3.4784], [6.9568, -0.0, 6.9568], [6.9568, 1.7392, 8.696], [8.696, -0.0, 8.696], [8.696, 1.7392, 6.9568], [6.9568, 3.4784, -0.0], [6.9568, 5.2176, 1.7392], [8.696, 3.4784, 1.7392], [8.696, 5.2176, -0.0], [6.9568, 3.4784, 3.4784], [6.9568, 5.2176, 5.2176], [8.696, 3.4784, 5.2176], [8.696, 5.2176, 3.4784], [6.9568, 3.4784, 6.9568], [6.9568, 5.2176, 8.696], [8.696, 3.4784, 8.696], [8.696, 5.2176, 6.9568], [6.9568, 6.9568, -0.0], [6.9568, 8.696, 1.7392], [8.696, 6.9568, 1.7392], [8.696, 8.696, -0.0], [6.9568, 6.9568, 3.4784], [6.9568, 8.696, 5.2176], [8.696, 6.9568, 5.2176], [8.696, 8.696, 3.4784], [6.9568, 6.9568, 6.9568], [6.9568, 8.696, 8.696], [8.696, 6.9568, 8.696], [8.696, 8.696, 6.9568]]}}, {"cell": "grain with one In", "site": "in place of one Ni, 12 neighbours at 2.54 Å and the next at 3.48", "energy_from_the_grain_eV": 0.0, "dft_version": "0.2.0", "k_mesh": [6, 6, 6], "energy_eV": -631056.8365891271, "stress_GPa": [[-1.7522, 0.0, -0.0], [0.0, -1.7522, -0.0], [-0.0, -0.0, -1.7522]], "total_site_moment_bohr_magnetons": 83.87, "start_made_by": "relaxation in the learned potential PET-OMat", "start_angstrom": {"symbols": ["In", "Ni", "Ni", "Ni", "Ni", "Ni", "Ni", "Ni", "Ni", "Ni", "Ni", "Ni", "Ni", "Ni", "Ni", "Ni", "Ni", "Ni", "Ni", "Ni", "Ni", "Ni", "Ni", "Ni", "Ni", "Ni", "Ni", "Ni", "Ni", "Ni", "Ni", "Ni", "Ni", "Ni", "Ni", "Ni", "Ni", "Ni", "Ni", "Ni", "Ni", "Ni", "Ni", "Ni", "Ni", "Ni", "Ni", "Ni", "Ni", "Ni", "Ni", "Ni", "Ni", "Ni", "Ni", "Ni", "Ni", "Ni", "Ni", "Ni", "Ni", "Ni", "Ni", "Ni", "Ni", "Ni", "Ni", "Ni", "Ni", "Ni", "Ni", "Ni", "Ni", "Ni", "Ni", "Ni", "Ni", "Ni", "Ni", "Ni", "Ni", "Ni", "Ni", "Ni", "Ni", "Ni", "Ni", "Ni", "Ni", "Ni", "Ni", "Ni", "Ni", "Ni", "Ni", "Ni", "Ni", "Ni", "Ni", "Ni", "Ni", "Ni", "Ni", "Ni", "Ni", "Ni", "Ni", "Ni"], "cell": [[10.4352, 0.0, 0.0], [0.0, 10.4352, 0.0], [0.0, 0.0, 10.4352]], "positions": [[0.001141, 0.002503, 0.005775], [0.001141, 1.801321, 1.804593], [1.799959, 0.002503, 1.804593], [1.799959, 1.801321, 0.005775], [0.001141, 0.002503, 3.485111], [0.001141, 1.744184, 5.223375], [1.742822, 0.002503, 5.223375], [1.748926, 1.750287, 3.497039], [0.001141, 0.002503, 6.96164], [0.001141, 1.801321, 8.642157], [1.799959, 0.002503, 8.642157], [1.748926, 1.750287, 6.949711], [0.001141, 3.481839, 0.005775], [0.001141, 5.220103, 1.747456], [1.748926, 3.493767, 1.753559], [1.742822, 5.220103, 0.005775], [0.001141, 3.50274, 3.506012], [0.001141, 5.220103, 5.223375], [1.746863, 3.485502, 5.223375], [1.746863, 5.220103, 3.488773], [0.001141, 3.50274, 6.940738], [0.001141, 5.220103, 8.699294], [1.748926, 3.493767, 8.693191], [1.746863, 5.220103, 6.957977], [0.001141, 6.958368, 0.005775], [0.001141, 8.638885, 1.804593], [1.748926, 6.946439, 1.753559], [1.799959, 8.638885, 0.005775], [0.001141, 6.937466, 3.506012], [0.001141, 8.696022, 5.223375], [1.746863, 6.954705, 5.223375], [1.748926, 8.689919, 3.497039], [0.001141, 6.937466, 6.940738], [0.001141, 8.638885, 8.642157], [1.748926, 6.946439, 8.693191], [1.748926, 8.689919, 6.949711], [3.480477, 0.002503, 0.005775], [3.492405, 1.750287, 1.753559], [5.218741, 0.002503, 1.747456], [5.218741, 1.744184, 0.005775], [3.501378, 0.002503, 3.506012], [3.48414, 1.748225, 5.223375], [5.218741, 0.002503, 5.223375], [5.218741, 1.748225, 3.488773], [3.501378, 0.002503, 6.940738], [3.492405, 1.750287, 8.693191], [5.218741, 0.002503, 8.699294], [5.218741, 1.748225, 6.957977], [3.501378, 3.50274, 0.005775], [3.48414, 5.220103, 1.751497], [5.218741, 3.485502, 1.751497], [5.218741, 5.220103, 0.005775], [3.483058, 3.48442, 3.487691], [3.483336, 5.220103, 5.223375], [5.218741, 3.484697, 5.223375], [5.218741, 5.220103, 3.487969], [3.483058, 3.48442, 6.959059], [3.48414, 5.220103, 8.695253], [5.218741, 3.485502, 8.695253], [5.218741, 5.220103, 6.958781], [3.501378, 6.937466, 0.005775], [3.492405, 8.689919, 1.753559], [5.218741, 6.954705, 1.751497], [5.218741, 8.696022, 0.005775], [3.483058, 6.955787, 3.487691], [3.48414, 8.691981, 5.223375], [5.218741, 6.955509, 5.223375], [5.218741, 8.691981, 3.488773], [3.483058, 6.955787, 6.959059], [3.492405, 8.689919, 8.693191], [5.218741, 6.954705, 8.695253], [5.218741, 8.691981, 6.957977], [6.957006, 0.002503, 0.005775], [6.945078, 1.750287, 1.753559], [8.637524, 0.002503, 1.804593], [8.637524, 1.801321, 0.005775], [6.936105, 0.002503, 3.506012], [6.953343, 1.748225, 5.223375], [8.694661, 0.002503, 5.223375], [8.688557, 1.750287, 3.497039], [6.936105, 0.002503, 6.940738], [6.945078, 1.750287, 8.693191], [8.637524, 0.002503, 8.642157], [8.688557, 1.750287, 6.949711], [6.936105, 3.50274, 0.005775], [6.953343, 5.220103, 1.751497], [8.688557, 3.493767, 1.753559], [8.694661, 5.220103, 0.005775], [6.954425, 3.48442, 3.487691], [6.954147, 5.220103, 5.223375], [8.69062, 3.485502, 5.223375], [8.69062, 5.220103, 3.488773], [6.954425, 3.48442, 6.959059], [6.953343, 5.220103, 8.695253], [8.688557, 3.493767, 8.693191], [8.69062, 5.220103, 6.957977], [6.936105, 6.937466, 0.005775], [6.945078, 8.689919, 1.753559], [8.688557, 6.946439, 1.753559], [8.637524, 8.638885, 0.005775], [6.954425, 6.955787, 3.487691], [6.953343, 8.691981, 5.223375], [8.69062, 6.954705, 5.223375], [8.688557, 8.689919, 3.497039], [6.954425, 6.955787, 6.959059], [6.945078, 8.689919, 8.693191], [8.688557, 6.946439, 8.693191], [8.688557, 8.689919, 6.949711]]}, "relaxed_by_dft_angstrom": {"symbols": ["In", "Ni", "Ni", "Ni", "Ni", "Ni", "Ni", "Ni", "Ni", "Ni", "Ni", "Ni", "Ni", "Ni", "Ni", "Ni", "Ni", "Ni", "Ni", "Ni", "Ni", "Ni", "Ni", "Ni", "Ni", "Ni", "Ni", "Ni", "Ni", "Ni", "Ni", "Ni", "Ni", "Ni", "Ni", "Ni", "Ni", "Ni", "Ni", "Ni", "Ni", "Ni", "Ni", "Ni", "Ni", "Ni", "Ni", "Ni", "Ni", "Ni", "Ni", "Ni", "Ni", "Ni", "Ni", "Ni", "Ni", "Ni", "Ni", "Ni", "Ni", "Ni", "Ni", "Ni", "Ni", "Ni", "Ni", "Ni", "Ni", "Ni", "Ni", "Ni", "Ni", "Ni", "Ni", "Ni", "Ni", "Ni", "Ni", "Ni", "Ni", "Ni", "Ni", "Ni", "Ni", "Ni", "Ni", "Ni", "Ni", "Ni", "Ni", "Ni", "Ni", "Ni", "Ni", "Ni", "Ni", "Ni", "Ni", "Ni", "Ni", "Ni", "Ni", "Ni", "Ni", "Ni", "Ni", "Ni"], "cell": [[10.4352, 0.0, 0.0], [0.0, 10.4352, 0.0], [0.0, 0.0, 10.4352]], "positions": [[0.001141, 0.002503, 0.005775], [0.001141, 1.801321, 1.804593], [1.799959, 0.002503, 1.804593], [1.799959, 1.801321, 0.005775], [0.001141, 0.002503, 3.485111], [0.001141, 1.744184, 5.223375], [1.742822, 0.002503, 5.223375], [1.748926, 1.750287, 3.497039], [0.001141, 0.002503, 6.96164], [0.001141, 1.801321, 8.642157], [1.799959, 0.002503, 8.642157], [1.748926, 1.750287, 6.949711], [0.001141, 3.481839, 0.005775], [0.001141, 5.220103, 1.747456], [1.748926, 3.493767, 1.753559], [1.742822, 5.220103, 0.005775], [0.001141, 3.50274, 3.506012], [0.001141, 5.220103, 5.223375], [1.746863, 3.485501, 5.223375], [1.746863, 5.220103, 3.488773], [0.001141, 3.50274, 6.940738], [0.001141, 5.220103, 8.699294], [1.748926, 3.493767, 8.693191], [1.746863, 5.220103, 6.957977], [0.001141, 6.958368, 0.005775], [0.001141, 8.638885, 1.804593], [1.748926, 6.946439, 1.753559], [1.799959, 8.638885, 0.005775], [0.001141, 6.937466, 3.506012], [0.001141, 8.696022, 5.223375], [1.746863, 6.954705, 5.223375], [1.748926, 8.689919, 3.497039], [0.001141, 6.937466, 6.940738], [0.001141, 8.638885, 8.642157], [1.748926, 6.946439, 8.693191], [1.748926, 8.689919, 6.949711], [3.480477, 0.002503, 0.005775], [3.492405, 1.750287, 1.753559], [5.218741, 0.002503, 1.747456], [5.218741, 1.744184, 0.005775], [3.501378, 0.002503, 3.506012], [3.48414, 1.748225, 5.223375], [5.218741, 0.002503, 5.223375], [5.218741, 1.748225, 3.488773], [3.501378, 0.002503, 6.940738], [3.492405, 1.750287, 8.693191], [5.218741, 0.002503, 8.699294], [5.218741, 1.748225, 6.957977], [3.501378, 3.50274, 0.005775], [3.48414, 5.220103, 1.751497], [5.218741, 3.485501, 1.751497], [5.218741, 5.220103, 0.005775], [3.483058, 3.484419, 3.487691], [3.483336, 5.220103, 5.223375], [5.218741, 3.484697, 5.223375], [5.218741, 5.220103, 3.487969], [3.483058, 3.484419, 6.959059], [3.48414, 5.220103, 8.695253], [5.218741, 3.485501, 8.695253], [5.218741, 5.220103, 6.958781], [3.501378, 6.937466, 0.005775], [3.492405, 8.689919, 1.753559], [5.218741, 6.954705, 1.751497], [5.218741, 8.696022, 0.005775], [3.483058, 6.955787, 3.487691], [3.48414, 8.691981, 5.223375], [5.218741, 6.955509, 5.223375], [5.218741, 8.691981, 3.488773], [3.483058, 6.955787, 6.959059], [3.492405, 8.689919, 8.693191], [5.218741, 6.954705, 8.695253], [5.218741, 8.691981, 6.957977], [6.957006, 0.002503, 0.005775], [6.945077, 1.750287, 1.753559], [8.637524, 0.002503, 1.804593], [8.637524, 1.801321, 0.005775], [6.936104, 0.002503, 3.506012], [6.953343, 1.748225, 5.223375], [8.69466, 0.002503, 5.223375], [8.688557, 1.750287, 3.497039], [6.936104, 0.002503, 6.940738], [6.945077, 1.750287, 8.693191], [8.637524, 0.002503, 8.642157], [8.688557, 1.750287, 6.949711], [6.936104, 3.50274, 0.005775], [6.953343, 5.220103, 1.751497], [8.688557, 3.493767, 1.753559], [8.69466, 5.220103, 0.005775], [6.954425, 3.484419, 3.487691], [6.954147, 5.220103, 5.223375], [8.69062, 3.485501, 5.223375], [8.69062, 5.220103, 3.488773], [6.954425, 3.484419, 6.959059], [6.953343, 5.220103, 8.695253], [8.688557, 3.493767, 8.693191], [8.69062, 5.220103, 6.957977], [6.936104, 6.937466, 0.005775], [6.945077, 8.689919, 1.753559], [8.688557, 6.946439, 1.753559], [8.637524, 8.638885, 0.005775], [6.954425, 6.955787, 3.487691], [6.953343, 8.691981, 5.223375], [8.69062, 6.954705, 5.223375], [8.688557, 8.689919, 3.497039], [6.954425, 6.955787, 6.959059], [6.945077, 8.689919, 8.693191], [8.688557, 6.946439, 8.693191], [8.688557, 8.689919, 6.949711]]}}, {"cell": "clean Σ5(210) tilt boundary", "dft_version": "0.2.0", "k_mesh": [5, 4, 2], "energy_eV": -514375.4687607335, "stress_GPa": [[2.1371, 0.0001, -0.1348], [0.0001, 3.2277, -0.0637], [-0.1348, -0.0637, -0.5934]], "total_site_moment_bohr_magnetons": 72.12, "start_made_by": "relaxation in the learned potential PET-OMat", "start_angstrom": {"symbols": ["Ni", "Ni", "Ni", "Ni", "Ni", "Ni", "Ni", "Ni", "Ni", "Ni", "Ni", "Ni", "Ni", "Ni", "Ni", "Ni", "Ni", "Ni", "Ni", "Ni", "Ni", "Ni", "Ni", "Ni", "Ni", "Ni", "Ni", "Ni", "Ni", "Ni", "Ni", "Ni", "Ni", "Ni", "Ni", "Ni", "Ni", "Ni", "Ni", "Ni", "Ni", "Ni", "Ni", "Ni", "Ni", "Ni", "Ni", "Ni", "Ni", "Ni", "Ni", "Ni", "Ni", "Ni", "Ni", "Ni", "Ni", "Ni", "Ni", "Ni", "Ni", "Ni", "Ni", "Ni", "Ni", "Ni", "Ni", "Ni", "Ni", "Ni", "Ni", "Ni", "Ni", "Ni", "Ni", "Ni", "Ni", "Ni", "Ni", "Ni", "Ni", "Ni", "Ni", "Ni", "Ni", "Ni", "Ni", "Ni"], "cell": [[6.9568, 0.0, 0.0], [0.0, 7.777939, -0.0], [-0.028987, 1.490772, 17.769768]], "positions": [[1.725689, 1.976491, 14.00694], [3.465594, 3.524766, 14.529342], [1.725414, 5.067471, 15.390601], [1.724205, 2.766764, 16.230009], [3.46329, 4.294978, 16.908952], [6.940482, 1.99427, 17.748361], [1.750888, 2.046204, 0.839851], [3.490792, 3.594479, 1.362253], [3.485547, 1.214253, 2.464736], [1.741833, 2.018969, 4.109696], [1.741341, 7.460923, 3.548519], [6.948535, 8.245686, 12.904457], [1.735941, 1.999016, 11.820674], [3.474649, 3.552001, 11.259497], [3.475516, 1.204352, 10.425096], [1.737266, 2.798121, 9.601908], [1.737673, 8.230225, 8.861344], [3.477462, 2.002513, 8.084547], [1.73902, 3.568457, 7.284646], [1.739609, 1.229714, 6.507849], [3.479215, 2.772849, 5.767285], [3.480165, 0.477648, 4.944097], [3.464889, 5.86546, 14.00694], [5.204794, 7.413736, 14.529342], [3.464614, 8.956441, 15.390601], [3.463405, 6.655733, 16.230009], [5.20249, 8.183947, 16.908952], [1.722882, 5.88324, 17.748361], [3.490088, 5.935173, 0.839851], [5.229992, 7.483448, 1.362253], [5.224747, 5.103223, 2.464736], [3.481033, 5.907939, 4.109696], [3.480541, 3.571954, 3.548519], [1.730935, 4.356716, 12.904457], [3.475141, 5.887986, 11.820674], [5.213849, 7.44097, 11.259497], [5.214716, 5.093322, 10.425096], [3.476466, 6.68709, 9.601908], [3.476873, 4.341256, 8.861344], [5.216662, 5.891482, 8.084547], [3.47822, 7.457426, 7.284646], [3.478809, 5.118683, 6.507849], [5.218415, 6.661819, 5.767285], [5.219365, 4.366617, 4.944097], [5.204089, 1.976491, 14.00694], [6.943994, 3.524766, 14.529342], [5.203814, 5.067471, 15.390601], [5.202605, 2.766764, 16.230009], [6.94169, 4.294978, 16.908952], [3.462082, 1.99427, 17.748361], [5.229288, 2.046204, 0.839851], [6.969192, 3.594479, 1.362253], [6.963947, 1.214253, 2.464736], [5.220233, 2.018969, 4.109696], [5.219741, 7.460923, 3.548519], [3.470135, 8.245686, 12.904457], [5.214341, 1.999016, 11.820674], [6.953049, 3.552001, 11.259497], [6.953916, 1.204352, 10.425096], [5.215666, 2.798121, 9.601908], [5.216073, 8.230225, 8.861344], [6.955862, 2.002513, 8.084547], [5.21742, 3.568457, 7.284646], [5.218009, 1.229714, 6.507849], [6.957615, 2.772849, 5.767285], [6.958565, 0.477648, 4.944097], [6.943289, 5.86546, 14.00694], [1.726394, 7.413736, 14.529342], [6.943014, 8.956441, 15.390601], [6.941805, 6.655733, 16.230009], [1.72409, 8.183947, 16.908952], [5.201282, 5.88324, 17.748361], [6.968488, 5.935173, 0.839851], [1.751592, 7.483448, 1.362253], [1.746347, 5.103223, 2.464736], [6.959433, 5.907939, 4.109696], [6.958941, 3.571954, 3.548519], [5.209335, 4.356716, 12.904457], [6.953541, 5.887986, 11.820674], [1.735449, 7.44097, 11.259497], [1.736316, 5.093322, 10.425096], [6.954866, 6.68709, 9.601908], [6.955273, 4.341256, 8.861344], [1.738262, 5.891482, 8.084547], [6.95662, 7.457426, 7.284646], [6.957209, 5.118683, 6.507849], [1.740015, 6.661819, 5.767285], [1.740965, 4.366617, 4.944097]]}, "relaxed_by_dft_angstrom": {"symbols": ["Ni", "Ni", "Ni", "Ni", "Ni", "Ni", "Ni", "Ni", "Ni", "Ni", "Ni", "Ni", "Ni", "Ni", "Ni", "Ni", "Ni", "Ni", "Ni", "Ni", "Ni", "Ni", "Ni", "Ni", "Ni", "Ni", "Ni", "Ni", "Ni", "Ni", "Ni", "Ni", "Ni", "Ni", "Ni", "Ni", "Ni", "Ni", "Ni", "Ni", "Ni", "Ni", "Ni", "Ni", "Ni", "Ni", "Ni", "Ni", "Ni", "Ni", "Ni", "Ni", "Ni", "Ni", "Ni", "Ni", "Ni", "Ni", "Ni", "Ni", "Ni", "Ni", "Ni", "Ni", "Ni", "Ni", "Ni", "Ni", "Ni", "Ni", "Ni", "Ni", "Ni", "Ni", "Ni", "Ni", "Ni", "Ni", "Ni", "Ni", "Ni", "Ni", "Ni", "Ni", "Ni", "Ni", "Ni", "Ni"], "cell": [[6.9568, 0.0, 0.0], [0.0, 7.777939, 0.0], [-0.028987, 1.490772, 17.769768]], "positions": [[1.725985, 1.972552, 14.000252], [3.465675, 3.532944, 14.53777], [1.725301, 5.07047, 15.395501], [1.724402, 2.764962, 16.223142], [3.463093, 4.296779, 16.915819], [6.940594, 1.991271, 17.74346], [1.750807, 2.038026, 0.831423], [3.490496, 3.598417, 1.368941], [3.485881, 1.221099, 2.466996], [1.742325, 2.009432, 4.12137], [1.741879, 7.462393, 3.549347], [6.948201, 8.238841, 12.902197], [1.735403, 1.997546, 11.819846], [3.474157, 3.561537, 11.247823], [3.475233, 1.210341, 10.416541], [1.736974, 2.797215, 9.600503], [1.737571, 8.229402, 8.856808], [3.477402, 2.004237, 8.085435], [1.739079, 3.566733, 7.283758], [1.739711, 1.230537, 6.512385], [3.479508, 2.773755, 5.76869], [3.480449, 0.471659, 4.952652], [3.465185, 5.861522, 14.000252], [5.204875, 7.421913, 14.53777], [3.464501, 8.95944, 15.395501], [3.463602, 6.653932, 16.223142], [5.202293, 8.185749, 16.915819], [1.722994, 5.880241, 17.74346], [3.490007, 5.926995, 0.831423], [5.229696, 7.487387, 1.368941], [5.225081, 5.110068, 2.466996], [3.481525, 5.898402, 4.12137], [3.481079, 3.573424, 3.549347], [1.730601, 4.349871, 12.902197], [3.474603, 5.886515, 11.819846], [5.213357, 7.450507, 11.247823], [5.214433, 5.09931, 10.416541], [3.476174, 6.686184, 9.600503], [3.476771, 4.340433, 8.856808], [5.216602, 5.893207, 8.085435], [3.478279, 7.455702, 7.283758], [3.478911, 5.119506, 6.512385], [5.218708, 6.662724, 5.76869], [5.219649, 4.360629, 4.952652], [5.204385, 1.972552, 14.000252], [6.944075, 3.532944, 14.53777], [5.203701, 5.07047, 15.395501], [5.202802, 2.764962, 16.223142], [6.941493, 4.296779, 16.915819], [3.462194, 1.991271, 17.74346], [5.229207, 2.038026, 0.831423], [6.968896, 3.598417, 1.368941], [6.964281, 1.221099, 2.466996], [5.220725, 2.009432, 4.12137], [5.220279, 7.462393, 3.549347], [3.469801, 8.238841, 12.902197], [5.213803, 1.997546, 11.819846], [6.952557, 3.561537, 11.247823], [6.953633, 1.210341, 10.416541], [5.215374, 2.797215, 9.600503], [5.215971, 8.229402, 8.856808], [6.955802, 2.004237, 8.085435], [5.217479, 3.566733, 7.283758], [5.218111, 1.230537, 6.512385], [6.957908, 2.773755, 5.76869], [6.958849, 0.471659, 4.952652], [6.943585, 5.861522, 14.000252], [1.726475, 7.421913, 14.53777], [6.942901, 8.95944, 15.395501], [6.942002, 6.653932, 16.223142], [1.723893, 8.185749, 16.915819], [5.201394, 5.880241, 17.74346], [6.968407, 5.926995, 0.831423], [1.751296, 7.487387, 1.368941], [1.746681, 5.110068, 2.466996], [6.959925, 5.898402, 4.12137], [6.959479, 3.573424, 3.549347], [5.209001, 4.349871, 12.902197], [6.953003, 5.886515, 11.819846], [1.734957, 7.450507, 11.247823], [1.736033, 5.09931, 10.416541], [6.954574, 6.686184, 9.600503], [6.955171, 4.340433, 8.856808], [1.738202, 5.893207, 8.085435], [6.956679, 7.455702, 7.283758], [6.957311, 5.119506, 6.512385], [1.740308, 6.662724, 5.76869], [1.741249, 4.360629, 4.952652]]}}, {"cell": "Σ5(210) tilt boundary with one In", "site": "in place of one Ni, 0.0 Å from site 3, 12 neighbours at 2.63–2.67 Å and the next at 3.46", "energy_from_the_grain_eV": -1.077, "dft_version": "0.2.0", "k_mesh": [5, 4, 2], "energy_eV": -514142.6014174337, "stress_GPa": [[0.5688, -0.0, -0.1409], [-0.0, 1.7347, -0.0653], [-0.1409, -0.0653, -2.6255]], "total_site_moment_bohr_magnetons": 69.67, "start_made_by": "relaxation in the learned potential PET-OMat", "start_angstrom": {"symbols": ["Ni", "Ni", "Ni", "Ni", "Ni", "Ni", "Ni", "Ni", "Ni", "Ni", "Ni", "Ni", "Ni", "Ni", "Ni", "Ni", "Ni", "Ni", "Ni", "Ni", "Ni", "Ni", "Ni", "Ni", "Ni", "Ni", "Ni", "Ni", "Ni", "Ni", "Ni", "Ni", "Ni", "Ni", "Ni", "Ni", "Ni", "Ni", "Ni", "Ni", "Ni", "Ni", "Ni", "Ni", "Ni", "Ni", "Ni", "Ni", "Ni", "Ni", "Ni", "Ni", "Ni", "Ni", "Ni", "In", "Ni", "Ni", "Ni", "Ni", "Ni", "Ni", "Ni", "Ni", "Ni", "Ni", "Ni", "Ni", "Ni", "Ni", "Ni", "Ni", "Ni", "Ni", "Ni", "Ni", "Ni", "Ni", "Ni", "Ni", "Ni", "Ni", "Ni", "Ni", "Ni", "Ni", "Ni", "Ni"], "cell": [[6.9568, 0.0, 0.0], [0.0, 7.777939, 0.0], [-0.028987, 1.490772, 17.769768]], "positions": [[1.651551, 2.009561, 14.029872], [3.466107, 3.506352, 14.557491], [1.724477, 5.067837, 15.422686], [1.724079, 2.774666, 16.264411], [3.464052, 4.305855, 16.934888], [6.941346, 2.007573, 17.783309], [1.748773, 2.057779, 0.868097], [3.490571, 3.612461, 1.380302], [3.485236, 1.230074, 2.485997], [1.74141, 2.016211, 4.11626], [1.74154, 7.464732, 3.564932], [6.948312, 8.213099, 12.910971], [1.655049, 2.022198, 11.804311], [3.473979, 3.520146, 11.243961], [3.475486, 1.234502, 10.358252], [1.73627, 2.790358, 9.574684], [1.739465, 8.227232, 8.817132], [3.477146, 2.007858, 8.051612], [1.739642, 3.566359, 7.267247], [1.738968, 1.232117, 6.493281], [3.479065, 2.776637, 5.757336], [3.479659, 0.475568, 4.952482], [3.465463, 5.815976, 14.026448], [5.246379, 7.414156, 14.652011], [3.464863, 9.000352, 15.468557], [3.464517, 6.66358, 16.245001], [5.199405, 8.197791, 16.968507], [1.728356, 5.891334, 17.766395], [3.490617, 5.942861, 0.86059], [5.22917, 7.507885, 1.39723], [5.221947, 5.116051, 2.480308], [3.481042, 5.903009, 4.123851], [3.479948, 3.580496, 3.553191], [1.718396, 4.338279, 12.908704], [3.474069, 5.823783, 11.803028], [5.25307, 7.431542, 11.151147], [5.214146, 5.082417, 10.400579], [3.475827, 6.680163, 9.589857], [3.476344, 4.332103, 8.847467], [5.211117, 5.885885, 8.07367], [3.477785, 7.452428, 7.271407], [3.478481, 5.117474, 6.505358], [5.217415, 6.660561, 5.768391], [5.219422, 4.365097, 4.948704], [5.28058, 2.010698, 14.030346], [6.945003, 3.576508, 14.599109], [5.20576, 5.067488, 15.422253], [5.204819, 2.774592, 16.264849], [6.942105, 4.303906, 16.955368], [3.463022, 2.018385, 17.791819], [5.23207, 2.057836, 0.868996], [6.96954, 3.622763, 1.384349], [6.964821, 1.227874, 2.485231], [5.220501, 2.016273, 4.115626], [5.218217, 7.465251, 3.565062], [3.469981, 8.237542, 12.909128], [5.292549, 2.022133, 11.804815], [6.95233, 3.592147, 11.197298], [6.953174, 1.20367, 10.360512], [5.215213, 2.790538, 9.574902], [5.213435, 8.227029, 8.817304], [6.955367, 2.002751, 8.059476], [5.21603, 3.566446, 7.267344], [5.217949, 1.232028, 6.493063], [6.957392, 2.776173, 5.760234], [6.958334, 0.475184, 4.950976], [6.943838, 5.869587, 14.010393], [1.685838, 7.414279, 14.651428], [6.943318, 8.968488, 15.465342], [6.94278, 6.647316, 16.275735], [1.728067, 8.19774, 16.968463], [5.197601, 5.890945, 17.766501], [6.968645, 5.945517, 0.868623], [1.752681, 7.507807, 1.396905], [1.749555, 5.116753, 2.480671], [6.959137, 5.903513, 4.119144], [6.958429, 3.578785, 3.554611], [5.221276, 4.337815, 12.908861], [6.952436, 5.881539, 11.819203], [1.694952, 7.430981, 11.150085], [1.735915, 5.081998, 10.400698], [6.954073, 6.660658, 9.561054], [6.954982, 4.332504, 8.827425], [1.742736, 5.885871, 8.073647], [6.95617, 7.453023, 7.266518], [6.956789, 5.1197, 6.501498], [1.740552, 6.660582, 5.768405], [1.740306, 4.365329, 4.948677]]}, "relaxed_by_dft_angstrom": {"symbols": ["Ni", "Ni", "Ni", "Ni", "Ni", "Ni", "Ni", "Ni", "Ni", "Ni", "Ni", "Ni", "Ni", "Ni", "Ni", "Ni", "Ni", "Ni", "Ni", "Ni", "Ni", "Ni", "Ni", "Ni", "Ni", "Ni", "Ni", "Ni", "Ni", "Ni", "Ni", "Ni", "Ni", "Ni", "Ni", "Ni", "Ni", "Ni", "Ni", "Ni", "Ni", "Ni", "Ni", "Ni", "Ni", "Ni", "Ni", "Ni", "Ni", "Ni", "Ni", "Ni", "Ni", "Ni", "Ni", "In", "Ni", "Ni", "Ni", "Ni", "Ni", "Ni", "Ni", "Ni", "Ni", "Ni", "Ni", "Ni", "Ni", "Ni", "Ni", "Ni", "Ni", "Ni", "Ni", "Ni", "Ni", "Ni", "Ni", "Ni", "Ni", "Ni", "Ni", "Ni", "Ni", "Ni", "Ni", "Ni"], "cell": [[6.9568, 0.0, 0.0], [0.0, 7.777939, 0.0], [-0.028987, 1.490772, 17.769768]], "positions": [[1.647593, 2.012811, 14.028862], [3.465916, 3.504956, 14.554465], [1.725554, 5.06901, 15.422622], [1.724596, 2.776036, 16.26526], [3.46343, 4.304079, 16.934583], [6.940803, 2.00774, 17.782403], [1.750328, 2.055031, 0.869215], [3.490817, 3.608801, 1.381565], [3.485965, 1.227253, 2.483762], [1.742261, 2.018307, 4.115208], [1.741541, 7.466853, 3.564121], [6.948205, 8.221912, 12.910943], [1.652339, 2.025676, 11.807107], [3.473945, 3.51906, 11.245722], [3.475142, 1.235095, 10.365716], [1.73769, 2.791964, 9.575338], [1.74009, 8.228112, 8.819414], [3.477166, 2.007492, 8.052986], [1.74005, 3.567166, 7.267021], [1.739095, 1.232245, 6.493947], [3.479291, 2.776877, 5.757943], [3.480191, 0.477193, 4.951047], [3.46551, 5.814385, 14.02754], [5.249097, 7.407045, 14.655773], [3.464572, 9.000547, 15.461407], [3.46392, 6.663226, 16.246057], [5.199067, 8.197766, 16.965609], [1.727362, 5.890406, 17.767282], [3.490188, 5.940739, 0.860462], [5.229207, 7.503465, 1.396046], [5.221291, 5.114333, 2.480163], [3.481309, 5.905441, 4.121641], [3.480904, 3.582292, 3.554627], [1.712113, 4.343764, 12.909424], [3.474223, 5.820792, 11.803225], [5.2557, 7.42463, 11.146805], [5.213403, 5.08255, 10.4011], [3.475809, 6.680438, 9.590805], [3.476415, 4.331646, 8.846597], [5.211428, 5.886882, 8.07382], [3.477936, 7.453356, 7.272309], [3.478569, 5.118297, 6.503071], [5.217104, 6.661814, 5.76735], [5.220628, 4.367201, 4.947434], [5.284341, 2.013626, 14.028918], [6.944478, 3.571626, 14.602561], [5.20415, 5.068755, 15.422485], [5.203064, 2.775975, 16.265318], [6.941793, 4.306012, 16.953646], [3.462341, 2.014776, 17.789915], [5.229977, 2.055041, 0.869055], [6.969065, 3.616373, 1.385576], [6.964282, 1.227108, 2.483326], [5.220551, 2.01829, 4.115346], [5.22003, 7.466803, 3.564137], [3.4699, 8.240361, 12.90982], [5.295284, 2.02489, 11.807161], [6.952208, 3.586621, 11.194814], [6.953313, 1.203909, 10.361184], [5.21409, 2.791998, 9.57541], [5.212926, 8.228028, 8.819498], [6.955545, 2.003917, 8.061871], [5.215946, 3.567139, 7.267052], [5.218234, 1.232196, 6.494028], [6.957643, 2.77669, 5.761235], [6.95859, 0.477329, 4.950706], [6.944013, 5.867616, 14.01191], [1.682447, 7.407285, 14.655041], [6.943237, 8.969141, 15.466427], [6.942367, 6.65016, 16.276165], [1.727603, 8.197678, 16.965552], [5.197564, 5.890492, 17.767211], [6.968561, 5.942611, 0.870151], [1.752229, 7.503417, 1.396029], [1.750512, 5.114289, 2.480076], [6.959776, 5.906042, 4.116315], [6.959225, 3.579867, 3.555587], [5.227562, 4.343748, 12.909124], [6.952625, 5.879957, 11.819221], [1.692508, 7.42445, 11.146069], [1.73632, 5.082303, 10.401176], [6.954145, 6.663696, 9.562026], [6.954845, 4.335495, 8.827927], [1.742668, 5.886897, 8.07386], [6.956393, 7.454265, 7.26622], [6.957046, 5.119833, 6.500229], [1.741294, 6.661818, 5.76731], [1.739781, 4.367142, 4.947374]]}}, {"cell": "Σ5(210) tilt boundary with one In", "site": "in place of one Ni, 0.4 Å from site 2, 15 neighbours at 2.50–3.23 Å and the next at 3.46", "energy_from_the_grain_eV": -0.75, "dft_version": "0.2.0", "k_mesh": [5, 4, 2], "energy_eV": -514142.303408218, "stress_GPa": [[0.3925, 0.0035, -0.1377], [0.0035, 1.3675, 0.3496], [-0.1377, 0.3496, -1.8005]], "total_site_moment_bohr_magnetons": 69.69, "start_made_by": "relaxation in the learned potential PET-OMat", "start_angstrom": {"symbols": ["Ni", "In", "Ni", "Ni", "Ni", "Ni", "Ni", "Ni", "Ni", "Ni", "Ni", "Ni", "Ni", "Ni", "Ni", "Ni", "Ni", "Ni", "Ni", "Ni", "Ni", "Ni", "Ni", "Ni", "Ni", "Ni", "Ni", "Ni", "Ni", "Ni", "Ni", "Ni", "Ni", "Ni", "Ni", "Ni", "Ni", "Ni", "Ni", "Ni", "Ni", "Ni", "Ni", "Ni", "Ni", "Ni", "Ni", "Ni", "Ni", "Ni", "Ni", "Ni", "Ni", "Ni", "Ni", "Ni", "Ni", "Ni", "Ni", "Ni", "Ni", "Ni", "Ni", "Ni", "Ni", "Ni", "Ni", "Ni", "Ni", "Ni", "Ni", "Ni", "Ni", "Ni", "Ni", "Ni", "Ni", "Ni", "Ni", "Ni", "Ni", "Ni", "Ni", "Ni", "Ni", "Ni", "Ni", "Ni"], "cell": [[6.9568, 0.0, 0.0], [0.0, 7.777939, 0.0], [-0.028987, 1.490772, 17.769768]], "positions": [[1.560397, 1.802264, 14.01694], [3.468796, 3.408314, 14.199855], [1.722602, 5.029062, 15.424347], [1.71125, 2.686788, 16.241351], [3.463608, 4.221114, 16.93417], [6.940868, 1.930624, 17.801165], [1.754138, 1.976365, 0.837859], [3.490625, 3.524019, 1.397597], [3.485058, 1.208061, 2.483194], [1.743601, 2.047809, 4.122361], [1.740371, 7.503156, 3.570378], [6.948412, 8.144892, 12.875933], [1.732377, 2.07372, 11.842916], [3.474547, 3.625813, 11.23392], [3.47555, 1.274943, 10.425037], [1.742715, 2.8462, 9.598021], [1.739608, 8.283796, 8.856781], [3.477375, 2.052297, 8.086112], [1.739945, 3.61309, 7.28407], [1.73905, 1.276723, 6.515389], [3.479458, 2.81508, 5.774888], [3.480088, 0.512596, 4.963192], [3.463556, 5.934559, 14.002093], [5.230383, 7.345965, 14.595088], [3.464557, 8.851747, 15.402396], [3.463516, 6.566854, 16.267009], [5.181715, 8.107885, 16.965208], [1.726055, 5.809057, 17.779145], [3.489876, 5.860876, 0.87214], [5.220824, 7.430784, 1.399204], [5.228298, 5.093698, 2.48997], [3.481429, 5.937706, 4.118439], [3.480606, 3.615146, 3.568875], [1.593008, 4.457279, 12.816751], [3.474658, 5.93142, 11.819939], [5.19235, 7.511446, 11.234218], [5.213124, 5.161973, 10.389749], [3.475872, 6.742372, 9.594517], [3.476676, 4.394298, 8.844644], [5.215552, 5.946419, 8.076489], [3.477905, 7.50451, 7.285169], [3.478718, 5.166239, 6.509451], [5.218788, 6.70564, 5.772803], [5.220095, 4.401254, 4.962142], [5.371055, 1.797876, 14.017129], [6.942732, 3.50227, 14.571568], [5.206425, 5.030345, 15.423519], [5.216464, 2.686242, 16.240921], [6.941089, 4.228369, 16.940505], [3.46251, 1.926339, 17.751992], [5.225744, 1.976115, 0.83742], [6.968865, 3.53234, 1.393457], [6.963835, 1.212561, 2.487601], [5.218845, 2.04785, 4.122642], [5.220571, 7.503583, 3.570519], [3.4698, 8.273022, 12.921603], [5.217048, 2.073788, 11.843055], [6.952639, 3.610796, 11.171796], [6.953779, 1.256468, 10.425851], [5.209372, 2.846122, 9.597878], [5.213883, 8.283361, 8.856699], [6.955603, 2.05265, 8.091979], [5.216286, 3.613425, 7.284194], [5.218362, 1.276341, 6.515577], [6.957352, 2.814737, 5.777866], [6.95868, 0.514573, 4.961763], [6.944667, 5.828549, 14.015813], [1.699853, 7.348277, 14.596119], [6.943105, 8.865459, 15.530577], [6.942348, 6.578519, 16.273296], [1.74478, 8.107856, 16.965658], [5.19881, 5.809228, 17.779036], [6.968228, 5.869209, 0.862361], [1.760204, 7.430763, 1.399164], [1.742291, 5.093661, 2.490341], [6.959422, 5.936621, 4.119747], [6.95902, 3.610023, 3.56963], [5.347356, 4.457273, 12.814273], [6.952452, 5.97342, 11.790073], [1.755896, 7.511384, 11.234108], [1.737719, 5.161548, 10.390681], [6.954672, 6.745254, 9.584227], [6.955274, 4.39443, 8.836882], [1.739028, 5.946143, 8.076632], [6.956685, 7.506466, 7.282685], [6.957257, 5.166429, 6.50927], [1.73973, 6.705588, 5.772751], [1.740498, 4.401198, 4.96211]]}, "relaxed_by_dft_angstrom": {"symbols": ["Ni", "In", "Ni", "Ni", "Ni", "Ni", "Ni", "Ni", "Ni", "Ni", "Ni", "Ni", "Ni", "Ni", "Ni", "Ni", "Ni", "Ni", "Ni", "Ni", "Ni", "Ni", "Ni", "Ni", "Ni", "Ni", "Ni", "Ni", "Ni", "Ni", "Ni", "Ni", "Ni", "Ni", "Ni", "Ni", "Ni", "Ni", "Ni", "Ni", "Ni", "Ni", "Ni", "Ni", "Ni", "Ni", "Ni", "Ni", "Ni", "Ni", "Ni", "Ni", "Ni", "Ni", "Ni", "Ni", "Ni", "Ni", "Ni", "Ni", "Ni", "Ni", "Ni", "Ni", "Ni", "Ni", "Ni", "Ni", "Ni", "Ni", "Ni", "Ni", "Ni", "Ni", "Ni", "Ni", "Ni", "Ni", "Ni", "Ni", "Ni", "Ni", "Ni", "Ni", "Ni", "Ni", "Ni", "Ni"], "cell": [[6.9568, 0.0, 0.0], [0.0, 7.777939, 0.0], [-0.028987, 1.490772, 17.769768]], "positions": [[1.561629, 1.810459, 14.01859], [3.467429, 3.412772, 14.20129], [1.72131, 5.035014, 15.422367], [1.708343, 2.687268, 16.248494], [3.463147, 4.221989, 16.932364], [6.940564, 1.933359, 17.798962], [1.753441, 1.982862, 0.841777], [3.490641, 3.531384, 1.395286], [3.485663, 1.208101, 2.481276], [1.742579, 2.042872, 4.122658], [1.741321, 7.498333, 3.568799], [6.947607, 8.147399, 12.87796], [1.73188, 2.067946, 11.84529], [3.474287, 3.617005, 11.232343], [3.474822, 1.272675, 10.425553], [1.742247, 2.845438, 9.599296], [1.738903, 8.282624, 8.859272], [3.477129, 2.050363, 8.087729], [1.739515, 3.611883, 7.285898], [1.739524, 1.274896, 6.516204], [3.479303, 2.814473, 5.776329], [3.480333, 0.510485, 4.961622], [3.464701, 5.956917, 14.000337], [5.235866, 7.353507, 14.587433], [3.464507, 8.851052, 15.407049], [3.463522, 6.567591, 16.267555], [5.183228, 8.107599, 16.961961], [1.723903, 5.812328, 17.778612], [3.489965, 5.868362, 0.870216], [5.220902, 7.43267, 1.396412], [5.226775, 5.090735, 2.487909], [3.481365, 5.93158, 4.116981], [3.481071, 3.605269, 3.56768], [1.590192, 4.461592, 12.806798], [3.474761, 5.930251, 11.821359], [5.191252, 7.504713, 11.236366], [5.213729, 5.156972, 10.39528], [3.475786, 6.738694, 9.594991], [3.476444, 4.393729, 8.848032], [5.215921, 5.944148, 8.07827], [3.478117, 7.50244, 7.285119], [3.478761, 5.164501, 6.510174], [5.218677, 6.704634, 5.772398], [5.21947, 4.398867, 4.960855], [5.370403, 1.808992, 14.018444], [6.943866, 3.502919, 14.566307], [5.207828, 5.035556, 15.422147], [5.218835, 2.687167, 16.24819], [6.941374, 4.23371, 16.938857], [3.462268, 1.932204, 17.753169], [5.226597, 1.982864, 0.841635], [6.96905, 3.533757, 1.391201], [6.96378, 1.206962, 2.485683], [5.220182, 2.042887, 4.122731], [5.220749, 7.498235, 3.568805], [3.470454, 8.276848, 12.918412], [5.217433, 2.067233, 11.844375], [6.952654, 3.605133, 11.179963], [6.95378, 1.255031, 10.429661], [5.209661, 2.845299, 9.598959], [5.214271, 8.282712, 8.85916], [6.955665, 2.050846, 8.091918], [5.216628, 3.611887, 7.285879], [5.217968, 1.274937, 6.516216], [6.957725, 2.81368, 5.777639], [6.958722, 0.511963, 4.960795], [6.944102, 5.828484, 14.018343], [1.69494, 7.353922, 14.587711], [6.943173, 8.870472, 15.525712], [6.942041, 6.585058, 16.270277], [1.743122, 8.107488, 16.962123], [5.200578, 5.812455, 17.778601], [6.968306, 5.873252, 0.863925], [1.76031, 7.432616, 1.396478], [1.7443, 5.090767, 2.487939], [6.959828, 5.931772, 4.118538], [6.959493, 3.606402, 3.568373], [5.350305, 4.458929, 12.804637], [6.951692, 5.972956, 11.790437], [1.75644, 7.504639, 11.237551], [1.736225, 5.157228, 10.396134], [6.954506, 6.746178, 9.586012], [6.955085, 4.392719, 8.841997], [1.73852, 5.94408, 8.078346], [6.956512, 7.504482, 7.283256], [6.957126, 5.164367, 6.510855], [1.740001, 6.704623, 5.772445], [1.741203, 4.398861, 4.9609]]}}, {"cell": "clean Σ9(221) tilt boundary", "dft_version": "0.2.0", "k_mesh": [5, 5, 2], "energy_eV": -561138.5082560682, "stress_GPa": [[1.4584, -0.0, 0.0], [-0.0, -0.1694, -0.0], [0.0, -0.0, -0.5328]], "total_site_moment_bohr_magnetons": 76.3, "start_made_by": "relaxation in the learned potential PET-OMat", "start_angstrom": {"symbols": ["Ni", "Ni", "Ni", "Ni", "Ni", "Ni", "Ni", "Ni", "Ni", "Ni", "Ni", "Ni", "Ni", "Ni", "Ni", "Ni", "Ni", "Ni", "Ni", "Ni", "Ni", "Ni", "Ni", "Ni", "Ni", "Ni", "Ni", "Ni", "Ni", "Ni", "Ni", "Ni", "Ni", "Ni", "Ni", "Ni", "Ni", "Ni", "Ni", "Ni", "Ni", "Ni", "Ni", "Ni", "Ni", "Ni", "Ni", "Ni", "Ni", "Ni", "Ni", "Ni", "Ni", "Ni", "Ni", "Ni", "Ni", "Ni", "Ni", "Ni", "Ni", "Ni", "Ni", "Ni", "Ni", "Ni", "Ni", "Ni", "Ni", "Ni", "Ni", "Ni", "Ni", "Ni", "Ni", "Ni", "Ni", "Ni", "Ni", "Ni", "Ni", "Ni", "Ni", "Ni", "Ni", "Ni", "Ni", "Ni", "Ni", "Ni", "Ni", "Ni", "Ni", "Ni", "Ni", "Ni"], "cell": [[7.378801, -0.0, -0.0], [0.0, 7.378801, -0.0], [0.0, 0.0, 19.057389]], "positions": [[3.07473, 4.954453, 14.376013], [4.304531, 1.265053, 15.427289], [3.07473, 3.251976, 15.909833], [4.304531, 5.379614, 16.408877], [3.07473, 7.372618, 17.054974], [4.304531, 2.057032, 17.678856], [3.07473, 4.133414, 18.191449], [4.304531, 6.157367, 18.790021], [0.61513, 0.814702, 0.331964], [1.84493, 2.904012, 0.885254], [0.61513, 4.940148, 1.484586], [1.84493, 6.964101, 2.083158], [0.61513, 1.661682, 2.595752], [1.84493, 3.724896, 3.219634], [0.61513, 5.717901, 3.86573], [1.84493, 0.466738, 4.364774], [1.84493, 6.941376, 13.893469], [3.07473, 1.690213, 13.394425], [1.84493, 3.683218, 12.748328], [3.07473, 5.746432, 12.124446], [1.84493, 0.444014, 11.611853], [3.07473, 2.467966, 11.013281], [1.84493, 4.504102, 10.413949], [3.07473, 6.593412, 9.860659], [1.84493, 1.250748, 9.261327], [3.07473, 3.2747, 8.662755], [1.84493, 5.351082, 8.150161], [3.07473, 0.035496, 7.526279], [1.84493, 2.0285, 6.880183], [3.07473, 4.156139, 6.381139], [1.84493, 6.143061, 5.898594], [3.07473, 2.453661, 4.847318], [5.534331, 4.954453, 14.376013], [6.764131, 1.265053, 15.427289], [5.534331, 3.251976, 15.909833], [6.764131, 5.379614, 16.408877], [5.534331, 7.372618, 17.054974], [6.764131, 2.057032, 17.678856], [5.534331, 4.133414, 18.191449], [6.764131, 6.157367, 18.790021], [3.07473, 0.814702, 0.331964], [4.304531, 2.904012, 0.885254], [3.07473, 4.940148, 1.484586], [4.304531, 6.964101, 2.083158], [3.07473, 1.661682, 2.595752], [4.304531, 3.724896, 3.219634], [3.07473, 5.717901, 3.86573], [4.304531, 0.466738, 4.364774], [4.304531, 6.941376, 13.893469], [5.534331, 1.690213, 13.394425], [4.304531, 3.683218, 12.748328], [5.534331, 5.746432, 12.124446], [4.304531, 0.444014, 11.611853], [5.534331, 2.467966, 11.013281], [4.304531, 4.504102, 10.413949], [5.534331, 6.593412, 9.860659], [4.304531, 1.250748, 9.261327], [5.534331, 3.2747, 8.662755], [4.304531, 5.351082, 8.150161], [5.534331, 0.035496, 7.526279], [4.304531, 2.0285, 6.880183], [5.534331, 4.156139, 6.381139], [4.304531, 6.143061, 5.898594], [5.534331, 2.453661, 4.847318], [0.61513, 4.954453, 14.376013], [1.84493, 1.265053, 15.427289], [0.61513, 3.251976, 15.909833], [1.84493, 5.379614, 16.408877], [0.61513, 7.372618, 17.054974], [1.84493, 2.057032, 17.678856], [0.61513, 4.133414, 18.191449], [1.84493, 6.157367, 18.790021], [5.534331, 0.814702, 0.331964], [6.764131, 2.904012, 0.885254], [5.534331, 4.940148, 1.484586], [6.764131, 6.964101, 2.083158], [5.534331, 1.661682, 2.595752], [6.764131, 3.724896, 3.219634], [5.534331, 5.717901, 3.86573], [6.764131, 0.466738, 4.364774], [6.764131, 6.941376, 13.893469], [0.61513, 1.690213, 13.394425], [6.764131, 3.683218, 12.748328], [0.61513, 5.746432, 12.124446], [6.764131, 0.444014, 11.611853], [0.61513, 2.467966, 11.013281], [6.764131, 4.504102, 10.413949], [0.61513, 6.593412, 9.860659], [6.764131, 1.250748, 9.261327], [0.61513, 3.2747, 8.662755], [6.764131, 5.351082, 8.150161], [0.61513, 0.035496, 7.526279], [6.764131, 2.0285, 6.880183], [0.61513, 4.156139, 6.381139], [6.764131, 6.143061, 5.898594], [0.61513, 2.453661, 4.847318]]}, "relaxed_by_dft_angstrom": {"symbols": ["Ni", "Ni", "Ni", "Ni", "Ni", "Ni", "Ni", "Ni", "Ni", "Ni", "Ni", "Ni", "Ni", "Ni", "Ni", "Ni", "Ni", "Ni", "Ni", "Ni", "Ni", "Ni", "Ni", "Ni", "Ni", "Ni", "Ni", "Ni", "Ni", "Ni", "Ni", "Ni", "Ni", "Ni", "Ni", "Ni", "Ni", "Ni", "Ni", "Ni", "Ni", "Ni", "Ni", "Ni", "Ni", "Ni", "Ni", "Ni", "Ni", "Ni", "Ni", "Ni", "Ni", "Ni", "Ni", "Ni", "Ni", "Ni", "Ni", "Ni", "Ni", "Ni", "Ni", "Ni", "Ni", "Ni", "Ni", "Ni", "Ni", "Ni", "Ni", "Ni", "Ni", "Ni", "Ni", "Ni", "Ni", "Ni", "Ni", "Ni", "Ni", "Ni", "Ni", "Ni", "Ni", "Ni", "Ni", "Ni", "Ni", "Ni", "Ni", "Ni", "Ni", "Ni", "Ni", "Ni"], "cell": [[7.378801, 0.0, 0.0], [0.0, 7.378801, 0.0], [0.0, 0.0, 19.057389]], "positions": [[3.07473, 4.957067, 14.374823], [4.304531, 1.267666, 15.428479], [3.07473, 3.258985, 15.918489], [4.304531, 5.375549, 16.419784], [3.07473, 7.376169, 17.06123], [4.304531, 2.056796, 17.678115], [3.07473, 4.130511, 18.196071], [4.304531, 6.160526, 18.795124], [0.61513, 0.817953, 0.330651], [1.84493, 2.90076, 0.886568], [0.61513, 4.936989, 1.479484], [1.84493, 6.967003, 2.078536], [0.61513, 1.661918, 2.596492], [1.84493, 3.721346, 3.213377], [0.61513, 5.721965, 3.854824], [1.84493, 0.459728, 4.356119], [1.84493, 6.948386, 13.884813], [3.07473, 1.686149, 13.383518], [1.84493, 3.686769, 12.742072], [3.07473, 5.746197, 12.125187], [1.84493, 0.441111, 11.607231], [3.07473, 2.471125, 11.008178], [1.84493, 4.507354, 10.415262], [3.07473, 6.590161, 9.859345], [1.84493, 1.247589, 9.266429], [3.07473, 3.277603, 8.667377], [1.84493, 5.351318, 8.149421], [3.07473, 0.031945, 7.532536], [1.84493, 2.032565, 6.891089], [3.07473, 4.149129, 6.389794], [1.84493, 6.140448, 5.899784], [3.07473, 2.451047, 4.846129], [5.534331, 4.957067, 14.374823], [6.764131, 1.267666, 15.428479], [5.534331, 3.258985, 15.918489], [6.764131, 5.375549, 16.419784], [5.534331, 7.376169, 17.06123], [6.764131, 2.056796, 17.678115], [5.534331, 4.130511, 18.196071], [6.764131, 6.160526, 18.795124], [3.07473, 0.817953, 0.330651], [4.304531, 2.90076, 0.886568], [3.07473, 4.936989, 1.479484], [4.304531, 6.967003, 2.078536], [3.07473, 1.661918, 2.596492], [4.304531, 3.721346, 3.213377], [3.07473, 5.721965, 3.854824], [4.304531, 0.459728, 4.356119], [4.304531, 6.948386, 13.884813], [5.534331, 1.686149, 13.383518], [4.304531, 3.686769, 12.742072], [5.534331, 5.746197, 12.125187], [4.304531, 0.441111, 11.607231], [5.534331, 2.471125, 11.008178], [4.304531, 4.507354, 10.415262], [5.534331, 6.590161, 9.859345], [4.304531, 1.247589, 9.266429], [5.534331, 3.277603, 8.667377], [4.304531, 5.351318, 8.149421], [5.534331, 0.031945, 7.532536], [4.304531, 2.032565, 6.891089], [5.534331, 4.149129, 6.389794], [4.304531, 6.140448, 5.899784], [5.534331, 2.451047, 4.846129], [0.61513, 4.957067, 14.374823], [1.84493, 1.267666, 15.428479], [0.61513, 3.258985, 15.918489], [1.84493, 5.375549, 16.419784], [0.61513, 7.376169, 17.06123], [1.84493, 2.056796, 17.678115], [0.61513, 4.130511, 18.196071], [1.84493, 6.160526, 18.795124], [5.534331, 0.817953, 0.330651], [6.764131, 2.90076, 0.886568], [5.534331, 4.936989, 1.479484], [6.764131, 6.967003, 2.078536], [5.534331, 1.661918, 2.596492], [6.764131, 3.721346, 3.213377], [5.534331, 5.721965, 3.854824], [6.764131, 0.459728, 4.356119], [6.764131, 6.948386, 13.884813], [0.61513, 1.686149, 13.383518], [6.764131, 3.686769, 12.742072], [0.61513, 5.746197, 12.125187], [6.764131, 0.441111, 11.607231], [0.61513, 2.471125, 11.008178], [6.764131, 4.507354, 10.415262], [0.61513, 6.590161, 9.859345], [6.764131, 1.247589, 9.266429], [0.61513, 3.277603, 8.667377], [6.764131, 5.351318, 8.149421], [0.61513, 0.031945, 7.532536], [6.764131, 2.032565, 6.891089], [0.61513, 4.149129, 6.389794], [6.764131, 6.140448, 5.899784], [0.61513, 2.451047, 4.846129]]}}, {"cell": "Σ9(221) tilt boundary with one In", "site": "in place of one Ni, 0.3 Å from site 2, with like sites only 2.46 Å apart, 11 neighbours at 2.40–2.77 Å and the next at 3.15", "energy_from_the_grain_eV": -0.535, "dft_version": "0.2.0", "k_mesh": [5, 5, 2], "energy_eV": -560905.1122133419, "stress_GPa": [[-0.0003, -0.0, -0.0], [-0.0, -1.7951, 0.3773], [-0.0, 0.3773, -2.1832]], "total_site_moment_bohr_magnetons": 74.15, "start_made_by": "relaxation in the learned potential PET-OMat", "start_angstrom": {"symbols": ["Ni", "Ni", "Ni", "Ni", "Ni", "Ni", "Ni", "Ni", "Ni", "Ni", "Ni", "Ni", "Ni", "Ni", "Ni", "Ni", "Ni", "Ni", "Ni", "Ni", "Ni", "Ni", "Ni", "Ni", "Ni", "Ni", "Ni", "Ni", "Ni", "Ni", "Ni", "Ni", "Ni", "Ni", "Ni", "Ni", "Ni", "Ni", "Ni", "Ni", "Ni", "Ni", "Ni", "Ni", "Ni", "Ni", "Ni", "Ni", "Ni", "Ni", "Ni", "Ni", "Ni", "Ni", "Ni", "Ni", "Ni", "Ni", "Ni", "Ni", "Ni", "Ni", "Ni", "Ni", "Ni", "Ni", "In", "Ni", "Ni", "Ni", "Ni", "Ni", "Ni", "Ni", "Ni", "Ni", "Ni", "Ni", "Ni", "Ni", "Ni", "Ni", "Ni", "Ni", "Ni", "Ni", "Ni", "Ni", "Ni", "Ni", "Ni", "Ni", "Ni", "Ni", "Ni", "Ni"], "cell": [[7.378801, 0.0, 0.0], [0.0, 7.378801, 0.0], [0.0, 0.0, 19.057389]], "positions": [[3.067548, 5.011959, 14.395981], [4.305475, 1.180329, 15.479445], [3.132157, 3.214641, 15.910431], [4.305475, 5.342602, 16.456291], [3.094324, 7.336448, 17.158725], [4.305475, 2.025547, 17.713443], [3.073122, 4.094638, 18.210095], [4.305475, 6.10763, 18.854483], [0.616074, 0.795824, 0.36219], [1.844578, 2.879987, 0.90357], [0.616074, 4.907369, 1.523295], [1.84474, 6.941746, 2.110767], [0.616074, 1.646997, 2.611591], [1.846311, 3.696427, 3.243286], [0.616074, 5.695594, 3.883825], [1.845442, 0.450098, 4.360934], [1.88977, 7.019166, 13.714405], [3.079935, 1.759277, 13.429783], [1.831487, 3.747263, 12.763186], [3.084368, 5.764132, 12.089221], [1.853702, 0.498447, 11.540083], [3.074233, 2.525586, 11.024002], [1.847483, 4.540269, 10.395385], [3.080201, 6.624292, 9.84021], [1.847201, 1.29491, 9.253147], [3.076311, 3.312566, 8.662033], [1.847639, 5.377276, 8.135254], [3.077157, 0.06652, 7.531097], [1.846408, 2.068043, 6.902554], [3.076639, 4.167389, 6.370191], [1.84743, 6.161018, 5.910624], [3.077297, 2.428294, 4.867881], [5.543401, 5.011959, 14.395981], [6.710675, 1.045866, 15.458101], [5.478792, 3.214641, 15.910431], [6.745045, 5.389748, 16.459181], [5.516625, 7.336448, 17.158725], [6.754099, 2.018082, 17.701184], [5.537827, 4.094638, 18.210095], [6.765295, 6.118243, 18.849835], [3.078082, 0.788381, 0.378819], [4.305475, 2.879738, 0.91082], [3.073373, 4.903194, 1.517534], [4.305475, 6.939544, 2.111201], [3.075305, 1.647841, 2.617927], [4.305475, 3.698659, 3.24349], [3.076053, 5.696972, 3.884012], [4.305475, 0.448127, 4.362185], [4.305475, 6.979939, 13.840322], [5.531014, 1.759277, 13.429783], [4.305475, 3.741222, 12.755579], [5.526581, 5.764132, 12.089221], [4.305475, 0.491698, 11.609725], [5.536716, 2.525586, 11.024002], [4.305475, 4.535135, 10.398194], [5.530748, 6.624292, 9.84021], [4.305475, 1.290996, 9.279193], [5.534639, 3.312566, 8.662033], [4.305475, 5.375778, 8.139825], [5.533792, 0.06652, 7.531097], [4.305475, 2.064933, 6.910711], [5.53431, 4.167389, 6.370191], [4.305475, 6.1609, 5.913759], [5.533652, 2.428294, 4.867881], [0.616074, 5.2322, 14.344932], [1.900274, 1.045866, 15.458101], [0.616074, 3.193189, 15.61234], [1.865904, 5.389748, 16.459181], [0.616074, 7.341621, 17.143541], [1.85685, 2.018082, 17.701184], [0.616074, 4.101865, 18.214034], [1.845654, 6.118243, 18.849835], [5.532867, 0.788381, 0.378819], [6.766371, 2.879987, 0.90357], [5.537576, 4.903194, 1.517534], [6.766209, 6.941746, 2.110767], [5.535644, 1.647841, 2.617927], [6.764638, 3.696427, 3.243286], [5.534896, 5.696972, 3.884012], [6.765507, 0.450098, 4.360934], [6.721179, 7.019166, 13.714405], [0.616074, 1.677684, 13.349226], [6.779462, 3.747263, 12.763186], [0.616074, 5.79089, 12.049986], [6.757247, 0.498447, 11.540083], [0.616074, 2.527652, 11.004903], [6.763466, 4.540269, 10.395385], [0.616074, 6.629814, 9.815333], [6.763748, 1.29491, 9.253147], [0.616074, 3.316675, 8.657173], [6.76331, 5.377276, 8.135254], [0.616074, 0.069043, 7.517355], [6.764541, 2.068043, 6.902554], [0.616074, 4.168818, 6.365961], [6.763519, 6.161018, 5.910624], [0.616074, 2.428082, 4.864554]]}, "relaxed_by_dft_angstrom": {"symbols": ["Ni", "Ni", "Ni", "Ni", "Ni", "Ni", "Ni", "Ni", "Ni", "Ni", "Ni", "Ni", "Ni", "Ni", "Ni", "Ni", "Ni", "Ni", "Ni", "Ni", "Ni", "Ni", "Ni", "Ni", "Ni", "Ni", "Ni", "Ni", "Ni", "Ni", "Ni", "Ni", "Ni", "Ni", "Ni", "Ni", "Ni", "Ni", "Ni", "Ni", "Ni", "Ni", "Ni", "Ni", "Ni", "Ni", "Ni", "Ni", "Ni", "Ni", "Ni", "Ni", "Ni", "Ni", "Ni", "Ni", "Ni", "Ni", "Ni", "Ni", "Ni", "Ni", "Ni", "Ni", "Ni", "Ni", "In", "Ni", "Ni", "Ni", "Ni", "Ni", "Ni", "Ni", "Ni", "Ni", "Ni", "Ni", "Ni", "Ni", "Ni", "Ni", "Ni", "Ni", "Ni", "Ni", "Ni", "Ni", "Ni", "Ni", "Ni", "Ni", "Ni", "Ni", "Ni", "Ni"], "cell": [[7.378801, 0.0, 0.0], [0.0, 7.378801, 0.0], [0.0, 0.0, 19.057389]], "positions": [[3.069288, 5.010783, 14.395171], [4.305475, 1.187445, 15.477523], [3.136913, 3.216583, 15.919605], [4.305475, 5.340572, 16.456246], [3.095642, 7.336311, 17.15319], [4.305475, 2.02248, 17.716], [3.07212, 4.096311, 18.212274], [4.305475, 6.109165, 18.851619], [0.616074, 0.792045, 0.359265], [1.843274, 2.876804, 0.905464], [0.616074, 4.910267, 1.520041], [1.844719, 6.940946, 2.110713], [0.616074, 1.641989, 2.61151], [1.846064, 3.695208, 3.239388], [0.616074, 5.6939, 3.881638], [1.845621, 0.451266, 4.364525], [1.88135, 7.014731, 13.730005], [3.079978, 1.755452, 13.425275], [1.834203, 3.74603, 12.757385], [3.084767, 5.76937, 12.091394], [1.854844, 0.497174, 11.548289], [3.073902, 2.523509, 11.021548], [1.846507, 4.541457, 10.396753], [3.080066, 6.62771, 9.84073], [1.847635, 1.294278, 9.252087], [3.076404, 3.313069, 8.661347], [1.847362, 5.380608, 8.138172], [3.076961, 0.067424, 7.529077], [1.846289, 2.06985, 6.900693], [3.076434, 4.169642, 6.37348], [1.847378, 6.160224, 5.909504], [3.076541, 2.432146, 4.866235], [5.541661, 5.010783, 14.395171], [6.703289, 1.04562, 15.456584], [5.474036, 3.216583, 15.919605], [6.744363, 5.393065, 16.453692], [5.515307, 7.336311, 17.15319], [6.754417, 2.019235, 17.706451], [5.538829, 4.096311, 18.212274], [6.763703, 6.121629, 18.845345], [3.079058, 0.785329, 0.377268], [4.305475, 2.877151, 0.910395], [3.072394, 4.903305, 1.515673], [4.305475, 6.937866, 2.11199], [3.075275, 1.644085, 2.618253], [4.305475, 3.697481, 3.239264], [3.076185, 5.694543, 3.884583], [4.305475, 0.449723, 4.367671], [4.305475, 6.980036, 13.846678], [5.530971, 1.755452, 13.425275], [4.305475, 3.742072, 12.751861], [5.526182, 5.76937, 12.091394], [4.305475, 0.492119, 11.606505], [5.537047, 2.523509, 11.021548], [4.305475, 4.537085, 10.40015], [5.530883, 6.62771, 9.84073], [4.305475, 1.291277, 9.274121], [5.534545, 3.313069, 8.661347], [4.305475, 5.377705, 8.141505], [5.533988, 0.067424, 7.529077], [4.305475, 2.066262, 6.907369], [5.534515, 4.169642, 6.37348], [4.305475, 6.159983, 5.912813], [5.534409, 2.432146, 4.866235], [0.616074, 5.216585, 14.337018], [1.90766, 1.04562, 15.456584], [0.616074, 3.182992, 15.609598], [1.866586, 5.393065, 16.453692], [0.616074, 7.342965, 17.132425], [1.856533, 2.019235, 17.706451], [0.616074, 4.108461, 18.217069], [1.847246, 6.121629, 18.845345], [5.531891, 0.785329, 0.377268], [6.767675, 2.876804, 0.905464], [5.538555, 4.903305, 1.515673], [6.76623, 6.940946, 2.110713], [5.535674, 1.644085, 2.618253], [6.764885, 3.695208, 3.239388], [5.534764, 5.694543, 3.884583], [6.765328, 0.451266, 4.364525], [6.7296, 7.014731, 13.730005], [0.616074, 1.680834, 13.354107], [6.776746, 3.74603, 12.757385], [0.616074, 5.792674, 12.05111], [6.756105, 0.497174, 11.548289], [0.616074, 2.522295, 11.004996], [6.764442, 4.541457, 10.396753], [0.616074, 6.633749, 9.819617], [6.763314, 1.294278, 9.252087], [0.616074, 3.315907, 8.65785], [6.763587, 5.380608, 8.138172], [0.616074, 0.070197, 7.51685], [6.764661, 2.06985, 6.900693], [0.616074, 4.170931, 6.369832], [6.763571, 6.160224, 5.909504], [0.616074, 2.431921, 4.862842]]}}, {"cell": "Σ9(221) tilt boundary with one In", "site": "in place of one Ni, 0.2 Å from site 3, with like sites only 2.46 Å apart, 13 neighbours at 2.50–3.15 Å and the next at 3.58", "energy_from_the_grain_eV": -0.433, "dft_version": "0.2.0", "k_mesh": [5, 5, 2], "energy_eV": -560904.9934031547, "stress_GPa": [[-0.4125, -0.0, -0.0], [-0.0, -1.3299, 0.5033], [-0.0, 0.5033, -2.5897]], "total_site_moment_bohr_magnetons": 74.23, "start_made_by": "relaxation in the learned potential PET-OMat", "start_angstrom": {"symbols": ["Ni", "Ni", "Ni", "Ni", "Ni", "Ni", "Ni", "Ni", "Ni", "Ni", "Ni", "Ni", "Ni", "Ni", "Ni", "Ni", "Ni", "Ni", "Ni", "Ni", "Ni", "Ni", "Ni", "Ni", "Ni", "Ni", "Ni", "Ni", "In", "Ni", "Ni", "Ni", "Ni", "Ni", "Ni", "Ni", "Ni", "Ni", "Ni", "Ni", "Ni", "Ni", "Ni", "Ni", "Ni", "Ni", "Ni", "Ni", "Ni", "Ni", "Ni", "Ni", "Ni", "Ni", "Ni", "Ni", "Ni", "Ni", "Ni", "Ni", "Ni", "Ni", "Ni", "Ni", "Ni", "Ni", "Ni", "Ni", "Ni", "Ni", "Ni", "Ni", "Ni", "Ni", "Ni", "Ni", "Ni", "Ni", "Ni", "Ni", "Ni", "Ni", "Ni", "Ni", "Ni", "Ni", "Ni", "Ni", "Ni", "Ni", "Ni", "Ni", "Ni", "Ni", "Ni", "Ni"], "cell": [[7.378801, 0.0, 0.0], [0.0, 7.378801, 0.0], [0.0, 0.0, 19.057389]], "positions": [[3.076355, 4.937339, 14.38789], [4.306821, 1.296896, 15.425095], [3.076882, 3.275353, 15.936276], [4.305988, 5.409593, 16.408883], [3.075236, 7.406418, 17.044438], [4.306877, 2.081096, 17.675455], [3.076666, 4.165795, 18.183619], [4.304734, 6.201081, 18.774724], [0.615091, 0.847342, 0.313845], [1.845874, 2.940096, 0.862526], [0.616053, 4.986683, 1.448021], [1.845874, 6.997807, 2.053259], [0.613749, 1.701961, 2.557107], [1.845874, 3.778045, 3.159538], [0.618431, 5.760876, 3.863248], [1.845874, 0.510897, 4.291157], [1.845874, 6.928637, 13.937365], [3.076854, 1.65314, 13.389577], [1.845874, 3.652781, 12.771664], [3.075024, 5.711099, 12.165895], [1.845874, 0.395594, 11.657377], [3.077386, 2.435405, 11.041277], [1.845874, 4.459802, 10.450605], [3.077374, 6.528016, 9.918358], [1.845874, 1.186657, 9.35468], [3.092234, 3.246357, 8.705757], [1.845874, 5.290346, 8.182701], [3.130533, -0.095885, 7.656529], [1.845874, 1.875167, 6.797552], [3.090511, 4.208897, 6.378807], [1.845874, 6.218759, 5.918499], [3.130591, 2.5617, 4.748387], [5.535275, 4.943142, 14.383456], [6.763729, 1.296896, 15.425095], [5.535275, 3.276816, 15.930956], [6.764562, 5.409593, 16.408883], [5.535275, 7.407206, 17.050137], [6.763672, 2.081096, 17.675455], [5.535275, 4.167792, 18.179733], [6.765816, 6.201081, 18.774724], [3.076657, 0.847342, 0.313845], [4.308435, 2.939837, 0.863308], [3.075696, 4.986683, 1.448021], [4.302727, 7.005488, 2.076619], [3.078, 1.701961, 2.557107], [4.32014, 3.795051, 3.148502], [3.073317, 5.760876, 3.863248], [4.303072, 0.508007, 4.360227], [4.305237, 6.931283, 13.924803], [5.535275, 1.650756, 13.38479], [4.306927, 3.653829, 12.773465], [5.535275, 5.719224, 12.154047], [4.304769, 0.40189, 11.63356], [5.535275, 2.434815, 11.036415], [4.312446, 4.469256, 10.459362], [5.535275, 6.549955, 9.888992], [4.305937, 1.213374, 9.304603], [5.535275, 3.225847, 8.688936], [4.321921, 5.281523, 8.185039], [5.535275, -0.007135, 7.585946], [4.357469, 1.994603, 6.869427], [5.535275, 4.150782, 6.407925], [4.320949, 6.176871, 5.910035], [5.535275, 2.522938, 4.807003], [0.615394, 4.937339, 14.38789], [1.845874, 1.30115, 15.425721], [0.614867, 3.275353, 15.936276], [1.845874, 5.406828, 16.409787], [0.616512, 7.406418, 17.044438], [1.845874, 2.082159, 17.674428], [0.615082, 4.165795, 18.183619], [1.845874, 6.197495, 18.771645], [5.535275, 0.847949, 0.326296], [6.762114, 2.939837, 0.863308], [5.535275, 4.994648, 1.440285], [6.767823, 7.005488, 2.076619], [5.535275, 1.701756, 2.582618], [6.750409, 3.795051, 3.148502], [5.535275, 5.774471, 3.84743], [6.767478, 0.508007, 4.360227], [6.765312, 6.931283, 13.924803], [0.614894, 1.65314, 13.389577], [6.763623, 3.653829, 12.773465], [0.616725, 5.711099, 12.165895], [6.765781, 0.40189, 11.63356], [0.614362, 2.435405, 11.041277], [6.758104, 4.469256, 10.459362], [0.614375, 6.528016, 9.918358], [6.764613, 1.213374, 9.304603], [0.599514, 3.246357, 8.705757], [6.748629, 5.281523, 8.185039], [0.561216, -0.095885, 7.656529], [6.71308, 1.994603, 6.869427], [0.601237, 4.208897, 6.378807], [6.749601, 6.176871, 5.910035], [0.561157, 2.5617, 4.748387]]}, "relaxed_by_dft_angstrom": {"symbols": ["Ni", "Ni", "Ni", "Ni", "Ni", "Ni", "Ni", "Ni", "Ni", "Ni", "Ni", "Ni", "Ni", "Ni", "Ni", "Ni", "Ni", "Ni", "Ni", "Ni", "Ni", "Ni", "Ni", "Ni", "Ni", "Ni", "Ni", "Ni", "In", "Ni", "Ni", "Ni", "Ni", "Ni", "Ni", "Ni", "Ni", "Ni", "Ni", "Ni", "Ni", "Ni", "Ni", "Ni", "Ni", "Ni", "Ni", "Ni", "Ni", "Ni", "Ni", "Ni", "Ni", "Ni", "Ni", "Ni", "Ni", "Ni", "Ni", "Ni", "Ni", "Ni", "Ni", "Ni", "Ni", "Ni", "Ni", "Ni", "Ni", "Ni", "Ni", "Ni", "Ni", "Ni", "Ni", "Ni", "Ni", "Ni", "Ni", "Ni", "Ni", "Ni", "Ni", "Ni", "Ni", "Ni", "Ni", "Ni", "Ni", "Ni", "Ni", "Ni", "Ni", "Ni", "Ni", "Ni"], "cell": [[7.378801, 0.0, 0.0], [0.0, 7.378801, 0.0], [0.0, 0.0, 19.057389]], "positions": [[3.076466, 4.938636, 14.38884], [4.30745, 1.295624, 15.425748], [3.076572, 3.274647, 15.933536], [4.305823, 5.408741, 16.410249], [3.075091, 7.406728, 17.045563], [4.306775, 2.083029, 17.675041], [3.076654, 4.165412, 18.184622], [4.305017, 6.200717, 18.776431], [0.615017, 0.848562, 0.313832], [1.845874, 2.94062, 0.865144], [0.616514, 4.985261, 1.452192], [1.845874, 6.999106, 2.053782], [0.61453, 1.702699, 2.559741], [1.845874, 3.776295, 3.166655], [0.620396, 5.762716, 3.861027], [1.845874, 0.512924, 4.294705], [1.845874, 6.927564, 13.931096], [3.076746, 1.654228, 13.389863], [1.845874, 3.655156, 12.770498], [3.075402, 5.712035, 12.164172], [1.845874, 0.396564, 11.65521], [3.076786, 2.436049, 11.04172], [1.845874, 4.462355, 10.450576], [3.076873, 6.528786, 9.915557], [1.845874, 1.188185, 9.351455], [3.091304, 3.248475, 8.707097], [1.845874, 5.291293, 8.183493], [3.138021, -0.096915, 7.651937], [1.845874, 1.864558, 6.789213], [3.091281, 4.207384, 6.377032], [1.845874, 6.21181, 5.922063], [3.134039, 2.55918, 4.752224], [5.535275, 4.944993, 14.385164], [6.7631, 1.295624, 15.425748], [5.535275, 3.277678, 15.929123], [6.764726, 5.408741, 16.410249], [5.535275, 7.407287, 17.052052], [6.763775, 2.083029, 17.675041], [5.535275, 4.168187, 18.180816], [6.765532, 6.200717, 18.776431], [3.076731, 0.848562, 0.313832], [4.308271, 2.940469, 0.864728], [3.075235, 4.985261, 1.452192], [4.302932, 7.006244, 2.074201], [3.077218, 1.702699, 2.559741], [4.321707, 3.793527, 3.154192], [3.071353, 5.762716, 3.861027], [4.305877, 0.507063, 4.352667], [4.304654, 6.931555, 13.921977], [5.535275, 1.652038, 13.385749], [4.306903, 3.655766, 12.772735], [5.535275, 5.719571, 12.154672], [4.303613, 0.403123, 11.633845], [5.535275, 2.433965, 11.035761], [4.313036, 4.46998, 10.459049], [5.535275, 6.551227, 9.88919], [4.305476, 1.213216, 9.302544], [5.535275, 3.228849, 8.690896], [4.321437, 5.280102, 8.182382], [5.535275, -0.010251, 7.587267], [4.360533, 1.995768, 6.874095], [5.535275, 4.153289, 6.406047], [4.319855, 6.176659, 5.907063], [5.535275, 2.517276, 4.813848], [0.615282, 4.938636, 14.38884], [1.845874, 1.297805, 15.426087], [0.615176, 3.274647, 15.933536], [1.845874, 5.406336, 16.410666], [0.616658, 7.406728, 17.045563], [1.845874, 2.082944, 17.675007], [0.615095, 4.165412, 18.184622], [1.845874, 6.196518, 18.773946], [5.535275, 0.849375, 0.323738], [6.762279, 2.940469, 0.864728], [5.535275, 4.99209, 1.444857], [6.767617, 7.006244, 2.074201], [5.535275, 1.703689, 2.580317], [6.748843, 3.793527, 3.154192], [5.535275, 5.773305, 3.84685], [6.764672, 0.507063, 4.352667], [6.765896, 6.931555, 13.921977], [0.615003, 1.654228, 13.389863], [6.763646, 3.655766, 12.772735], [0.616347, 5.712035, 12.164172], [6.766937, 0.403123, 11.633845], [0.614963, 2.436049, 11.04172], [6.757514, 4.46998, 10.459049], [0.614875, 6.528786, 9.915557], [6.765073, 1.213216, 9.302544], [0.600445, 3.248475, 8.707097], [6.749112, 5.280102, 8.182382], [0.553728, -0.096915, 7.651937], [6.710016, 1.995768, 6.874095], [0.600468, 4.207384, 6.377032], [6.750695, 6.176659, 5.907063], [0.557709, 2.55918, 4.752224]]}}, {"cell": "Σ9(221) tilt boundary with one In", "site": "in place of one Ni, 0.2 Å from site 4, with like sites only 2.46 Å apart, 11 neighbours at 2.49–2.70 Å and the next at 3.26", "energy_from_the_grain_eV": -0.255, "dft_version": "0.2.0", "k_mesh": [5, 5, 2], "energy_eV": -560904.847848669, "stress_GPa": [[-0.6314, -0.0, -0.0], [-0.0, -2.3943, 0.0848], [-0.0, 0.0848, -1.6932]], "total_site_moment_bohr_magnetons": 73.97, "start_made_by": "relaxation in the learned potential PET-OMat", "start_angstrom": {"symbols": ["Ni", "Ni", "Ni", "Ni", "Ni", "Ni", "Ni", "Ni", "Ni", "Ni", "Ni", "Ni", "Ni", "Ni", "Ni", "Ni", "Ni", "Ni", "Ni", "Ni", "Ni", "Ni", "Ni", "Ni", "Ni", "Ni", "Ni", "Ni", "Ni", "Ni", "Ni", "Ni", "Ni", "Ni", "Ni", "Ni", "Ni", "Ni", "Ni", "Ni", "Ni", "Ni", "Ni", "Ni", "Ni", "Ni", "Ni", "Ni", "Ni", "Ni", "Ni", "Ni", "Ni", "Ni", "Ni", "Ni", "Ni", "Ni", "Ni", "In", "Ni", "Ni", "Ni", "Ni", "Ni", "Ni", "Ni", "Ni", "Ni", "Ni", "Ni", "Ni", "Ni", "Ni", "Ni", "Ni", "Ni", "Ni", "Ni", "Ni", "Ni", "Ni", "Ni", "Ni", "Ni", "Ni", "Ni", "Ni", "Ni", "Ni", "Ni", "Ni", "Ni", "Ni", "Ni", "Ni"], "cell": [[7.378801, 0.0, 0.0], [0.0, 7.378801, 0.0], [0.0, 0.0, 19.057389]], "positions": [[3.074678, 4.974144, 14.390297], [4.305837, 1.288234, 15.435657], [3.075423, 3.272535, 15.919841], [4.305303, 5.386421, 16.430212], [3.076052, 7.38958, 17.056949], [4.305622, 2.073015, 17.678401], [3.07596, 4.139182, 18.198051], [4.305761, 6.174104, 18.788422], [0.615534, 0.836444, 0.318922], [1.845874, 2.906465, 0.887315], [0.61565, 4.942003, 1.464765], [1.845874, 6.994908, 2.043543], [0.614244, 1.670248, 2.599347], [1.845874, 3.722046, 3.211018], [0.633231, 5.750532, 3.770439], [1.845874, 0.462474, 4.356473], [1.845874, 6.958519, 13.901443], [3.07465, 1.686135, 13.396], [1.845874, 3.693962, 12.770602], [3.077907, 5.755047, 12.147242], [1.845874, 0.437876, 11.617669], [3.068441, 2.476875, 11.047549], [1.845874, 4.522433, 10.450275], [3.079696, 6.586724, 9.867435], [1.845874, 1.23539, 9.278895], [3.056011, 3.273657, 8.726495], [1.845874, 5.352889, 8.168334], [3.027969, 0.012623, 7.507911], [1.845874, 2.025896, 6.909382], [3.035943, 4.125708, 6.431382], [1.845874, 6.095316, 5.857412], [3.073958, 2.451704, 4.85329], [5.535275, 4.971266, 14.394187], [6.764713, 1.288234, 15.435657], [5.535275, 3.272952, 15.924401], [6.765247, 5.386421, 16.430212], [5.535275, 7.390269, 17.058158], [6.764928, 2.073015, 17.678401], [5.535275, 4.139995, 18.200589], [6.764789, 6.174104, 18.788422], [3.076215, 0.836444, 0.318922], [4.306342, 2.907935, 0.891817], [3.076099, 4.942003, 1.464765], [4.305947, 6.989897, 2.049979], [3.077505, 1.670248, 2.599347], [4.306632, 3.726901, 3.22387], [3.058518, 5.750532, 3.770439], [4.30131, 0.449976, 4.358463], [4.304852, 6.958089, 13.910861], [5.535275, 1.684546, 13.395222], [4.305272, 3.689369, 12.775527], [5.535275, 5.746281, 12.162542], [4.30546, 0.438119, 11.627438], [5.535275, 2.472356, 11.042205], [4.304526, 4.508949, 10.451395], [5.535275, 6.571148, 9.896631], [4.283078, 1.25591, 9.319942], [5.535275, 3.273752, 8.723552], [4.280652, 5.304351, 8.16687], [5.535275, 0.062985, 7.355052], [4.25194, 2.158868, 6.939746], [5.535275, 4.134356, 6.430082], [4.25161, 5.988288, 5.786471], [5.535275, 2.438212, 4.873211], [0.617071, 4.974144, 14.390297], [1.845874, 1.284291, 15.434116], [0.616326, 3.272535, 15.919841], [1.845874, 5.386081, 16.428857], [0.615697, 7.38958, 17.056949], [1.845874, 2.07244, 17.675404], [0.615789, 4.139182, 18.198051], [1.845874, 6.173306, 18.78637], [5.535275, 0.836984, 0.323564], [6.764208, 2.907935, 0.891817], [5.535275, 4.942598, 1.468242], [6.764603, 6.989897, 2.049979], [5.535275, 1.670628, 2.608723], [6.763918, 3.726901, 3.22387], [5.535275, 5.747778, 3.782332], [6.76924, 0.449976, 4.358463], [6.765698, 6.958089, 13.910861], [0.617099, 1.686135, 13.396], [6.765278, 3.689369, 12.775527], [0.613842, 5.755047, 12.147242], [6.76509, 0.438119, 11.627438], [0.623308, 2.476875, 11.047549], [6.766024, 4.508949, 10.451395], [0.612053, 6.586724, 9.867435], [6.787472, 1.25591, 9.319942], [0.635738, 3.273657, 8.726495], [6.789898, 5.304351, 8.16687], [0.66378, 0.012623, 7.507911], [6.818609, 2.158868, 6.939746], [0.655806, 4.125708, 6.431382], [6.81894, 5.988288, 5.786471], [0.617791, 2.451704, 4.85329]]}, "relaxed_by_dft_angstrom": {"symbols": ["Ni", "Ni", "Ni", "Ni", "Ni", "Ni", "Ni", "Ni", "Ni", "Ni", "Ni", "Ni", "Ni", "Ni", "Ni", "Ni", "Ni", "Ni", "Ni", "Ni", "Ni", "Ni", "Ni", "Ni", "Ni", "Ni", "Ni", "Ni", "Ni", "Ni", "Ni", "Ni", "Ni", "Ni", "Ni", "Ni", "Ni", "Ni", "Ni", "Ni", "Ni", "Ni", "Ni", "Ni", "Ni", "Ni", "Ni", "Ni", "Ni", "Ni", "Ni", "Ni", "Ni", "Ni", "Ni", "Ni", "Ni", "Ni", "Ni", "In", "Ni", "Ni", "Ni", "Ni", "Ni", "Ni", "Ni", "Ni", "Ni", "Ni", "Ni", "Ni", "Ni", "Ni", "Ni", "Ni", "Ni", "Ni", "Ni", "Ni", "Ni", "Ni", "Ni", "Ni", "Ni", "Ni", "Ni", "Ni", "Ni", "Ni", "Ni", "Ni", "Ni", "Ni", "Ni", "Ni"], "cell": [[7.378801, 0.0, 0.0], [0.0, 7.378801, 0.0], [0.0, 0.0, 19.057389]], "positions": [[3.073925, 4.973479, 14.390049], [4.306121, 1.284649, 15.43597], [3.075519, 3.269732, 15.917312], [4.305374, 5.385118, 16.429679], [3.076346, 7.388746, 17.058871], [4.305576, 2.072958, 17.678323], [3.075627, 4.139325, 18.197326], [4.305717, 6.172593, 18.788671], [0.615819, 0.835489, 0.31992], [1.845874, 2.908693, 0.887932], [0.615553, 4.943677, 1.467602], [1.845874, 6.992612, 2.047826], [0.614737, 1.669957, 2.598866], [1.845874, 3.723106, 3.211868], [0.63118, 5.750417, 3.775967], [1.845874, 0.464493, 4.356583], [1.845874, 6.957176, 13.901684], [3.074851, 1.686906, 13.397591], [1.845874, 3.693305, 12.768129], [3.079245, 5.754477, 12.1468], [1.845874, 0.43779, 11.619474], [3.067734, 2.47617, 11.04751], [1.845874, 4.521267, 10.450732], [3.080457, 6.58619, 9.869592], [1.845874, 1.236825, 9.279054], [3.056304, 3.272978, 8.724421], [1.845874, 5.352072, 8.172301], [3.024465, 0.011541, 7.515495], [1.845874, 2.026442, 6.909836], [3.035092, 4.129243, 6.430371], [1.845874, 6.097473, 5.862949], [3.073376, 2.452329, 4.853521], [5.535275, 4.970574, 14.393531], [6.764429, 1.284649, 15.43597], [5.535275, 3.270149, 15.921619], [6.765176, 5.385118, 16.429679], [5.535275, 7.389168, 17.060325], [6.764974, 2.072958, 17.678323], [5.535275, 4.140011, 18.19961], [6.764833, 6.172593, 18.788671], [3.07593, 0.835489, 0.31992], [4.306346, 2.909515, 0.891296], [3.076196, 4.943677, 1.467602], [4.306344, 6.987946, 2.05228], [3.077012, 1.669957, 2.598866], [4.305731, 3.725026, 3.223164], [3.060569, 5.750417, 3.775967], [4.302221, 0.453322, 4.355028], [4.305203, 6.956673, 13.907788], [5.535275, 1.684504, 13.394574], [4.305952, 3.690078, 12.774815], [5.535275, 5.745344, 12.160541], [4.305777, 0.440322, 11.627283], [5.535275, 2.472164, 11.040494], [4.304749, 4.505803, 10.448401], [5.535275, 6.57166, 9.897447], [4.281913, 1.256114, 9.319313], [5.535275, 3.273605, 8.718474], [4.280306, 5.303986, 8.168735], [5.535275, 0.072453, 7.344361], [4.247019, 2.160987, 6.934321], [5.535275, 4.140051, 6.423149], [4.248363, 5.991274, 5.788185], [5.535275, 2.442168, 4.871305], [0.617824, 4.973479, 14.390049], [1.845874, 1.281762, 15.435034], [0.61623, 3.269732, 15.917312], [1.845874, 5.385349, 16.427347], [0.615403, 7.388746, 17.058871], [1.845874, 2.07237, 17.676481], [0.616122, 4.139325, 18.197326], [1.845874, 6.172356, 18.786814], [5.535275, 0.835845, 0.323854], [6.764204, 2.909515, 0.891296], [5.535275, 4.943075, 1.470124], [6.764206, 6.987946, 2.05228], [5.535275, 1.670704, 2.606227], [6.764819, 3.725026, 3.223164], [5.535275, 5.744922, 3.78917], [6.768329, 0.453322, 4.355028], [6.765347, 6.956673, 13.907788], [0.616898, 1.686906, 13.397591], [6.764598, 3.690078, 12.774815], [0.612504, 5.754477, 12.1468], [6.764773, 0.440322, 11.627283], [0.624015, 2.47617, 11.04751], [6.765801, 4.505803, 10.448401], [0.611291, 6.58619, 9.869592], [6.788637, 1.256114, 9.319313], [0.635445, 3.272978, 8.724421], [6.790244, 5.303986, 8.168735], [0.667284, 0.011541, 7.515495], [6.823531, 2.160987, 6.934321], [0.656657, 4.129243, 6.430371], [6.822187, 5.991274, 5.788185], [0.618373, 2.452329, 4.853521]]}}, {"cell": "clean Σ5(100) twist boundary", "dft_version": "0.2.0", "k_mesh": [4, 4, 2], "energy_eV": -584519.1276178955, "stress_GPa": [[1.8382, 0.0, -0.0], [0.0, 1.8382, -0.0], [-0.0, -0.0, 0.2944]], "total_site_moment_bohr_magnetons": 81.76, "start_made_by": "relaxation in the learned potential PET-OMat", "start_angstrom": {"symbols": ["Ni", "Ni", "Ni", "Ni", "Ni", "Ni", "Ni", "Ni", "Ni", "Ni", "Ni", "Ni", "Ni", "Ni", "Ni", "Ni", "Ni", "Ni", "Ni", "Ni", "Ni", "Ni", "Ni", "Ni", "Ni", "Ni", "Ni", "Ni", "Ni", "Ni", "Ni", "Ni", "Ni", "Ni", "Ni", "Ni", "Ni", "Ni", "Ni", "Ni", "Ni", "Ni", "Ni", "Ni", "Ni", "Ni", "Ni", "Ni", "Ni", "Ni", "Ni", "Ni", "Ni", "Ni", "Ni", "Ni", "Ni", "Ni", "Ni", "Ni", "Ni", "Ni", "Ni", "Ni", "Ni", "Ni", "Ni", "Ni", "Ni", "Ni", "Ni", "Ni", "Ni", "Ni", "Ni", "Ni", "Ni", "Ni", "Ni", "Ni", "Ni", "Ni", "Ni", "Ni", "Ni", "Ni", "Ni", "Ni", "Ni", "Ni", "Ni", "Ni", "Ni", "Ni", "Ni", "Ni", "Ni", "Ni", "Ni", "Ni"], "cell": [[7.378801, -2.4596, 0.0], [2.4596, 7.378801, 0.0], [0.0, 0.0, 17.910358]], "positions": [[7.440753, 2.481685, 14.490384], [2.401467, 2.464454, 14.490384], [2.470125, 4.872627, 14.490384], [4.92111, 2.47307, 14.270208], [7.372094, 0.073512, 14.490384], [8.627154, 3.716359, 16.165516], [3.704799, 3.686226, 16.165516], [6.13742, 1.259913, 16.165516], [1.215066, 1.22978, 16.165516], [8.61051, 1.243269, 16.227133], [7.38071, -2.446131, 0.010575], [7.368825, 0.003515, 0.010575], [7.370756, 2.484954, 0.010575], [2.471463, 2.461185, 0.010575], [2.473394, 4.942624, 0.010575], [1.215066, 1.22978, 1.765991], [8.61051, 1.243269, 1.704374], [8.627154, 3.716359, 1.765991], [3.704799, 3.686226, 1.765991], [6.13742, 1.259913, 1.765991], [2.401467, 2.464454, 3.441123], [2.470125, 4.872627, 3.441123], [7.38071, -2.446131, 3.661299], [7.372094, 0.073512, 3.441123], [7.440753, 2.481685, 3.441123], [2.750388, 5.713415, 12.396301], [7.091832, -0.767276, 12.396301], [6.599965, 2.761948, 12.396301], [8.61051, 1.243269, 12.616478], [3.242254, 2.184191, 12.396301], [6.909568, 1.00253, 10.72117], [1.472448, 2.001927, 10.72117], [8.369771, 2.944212, 10.72117], [2.932652, 3.943609, 10.72117], [7.38071, -2.446131, 10.659552], [8.61051, 1.243269, 8.965753], [3.184296, 2.223574, 8.965753], [2.711005, 5.655456, 8.965753], [7.131214, -0.709317, 8.965753], [6.657924, 2.722565, 8.965753], [2.932652, 3.943609, 7.210337], [4.92111, 2.47307, 7.271954], [6.909568, 1.00253, 7.210337], [1.472448, 2.001927, 7.210337], [8.369771, 2.944212, 7.210337], [7.091832, -0.767276, 5.535205], [6.599965, 2.761948, 5.535205], [8.61051, 1.243269, 5.315029], [3.242254, 2.184191, 5.535205], [2.750388, 5.713415, 5.535205], [2.521552, 0.022085, 14.490384], [7.320667, 4.924054, 14.490384], [4.929725, -0.046574, 14.490384], [7.38071, -2.446131, 14.270208], [4.912494, 4.992713, 14.490384], [3.707953, 1.256759, 16.165516], [6.164399, -1.232974, 16.165516], [3.67782, 6.179113, 16.165516], [6.134266, 3.68938, 16.165516], [3.69131, -1.216331, 16.227133], [4.92111, 2.47307, 0.010575], [4.909225, 4.922716, 0.010575], [2.451556, 0.025354, 0.010575], [7.390664, 4.920785, 0.010575], [4.932995, 0.023423, 0.010575], [6.134266, 3.68938, 1.765991], [3.69131, -1.216331, 1.704374], [3.707953, 1.256759, 1.765991], [6.164399, -1.232974, 1.765991], [3.67782, 6.179113, 1.765991], [7.320667, 4.924054, 3.441123], [4.929725, -0.046574, 3.441123], [4.92111, 2.47307, 3.661299], [4.912494, 4.992713, 3.441123], [2.521552, 0.022085, 3.441123], [5.209988, 0.794214, 12.396301], [4.632232, 4.151925, 12.396301], [1.680764, 0.302347, 12.396301], [3.69131, -1.216331, 12.616478], [8.161455, 4.643792, 12.396301], [4.449968, 5.921731, 10.72117], [6.391649, 4.461528, 10.72117], [3.450571, 0.484611, 10.72117], [5.392252, -0.975592, 10.72117], [4.92111, 2.47307, 10.659552], [3.69131, -1.216331, 8.965753], [8.103496, 4.683174, 8.965753], [5.170605, 0.736255, 8.965753], [4.671614, 4.209884, 8.965753], [1.738723, 0.262965, 8.965753], [5.392252, -0.975592, 7.210337], [7.38071, -2.446131, 7.271954], [4.449968, 5.921731, 7.210337], [6.391649, 4.461528, 7.210337], [3.450571, 0.484611, 7.210337], [4.632232, 4.151925, 5.535205], [1.680764, 0.302347, 5.535205], [3.69131, -1.216331, 5.315029], [8.161455, 4.643792, 5.535205], [5.209988, 0.794214, 5.535205]]}, "relaxed_by_dft_angstrom": {"symbols": ["Ni", "Ni", "Ni", "Ni", "Ni", "Ni", "Ni", "Ni", "Ni", "Ni", "Ni", "Ni", "Ni", "Ni", "Ni", "Ni", "Ni", "Ni", "Ni", "Ni", "Ni", "Ni", "Ni", "Ni", "Ni", "Ni", "Ni", "Ni", "Ni", "Ni", "Ni", "Ni", "Ni", "Ni", "Ni", "Ni", "Ni", "Ni", "Ni", "Ni", "Ni", "Ni", "Ni", "Ni", "Ni", "Ni", "Ni", "Ni", "Ni", "Ni", "Ni", "Ni", "Ni", "Ni", "Ni", "Ni", "Ni", "Ni", "Ni", "Ni", "Ni", "Ni", "Ni", "Ni", "Ni", "Ni", "Ni", "Ni", "Ni", "Ni", "Ni", "Ni", "Ni", "Ni", "Ni", "Ni", "Ni", "Ni", "Ni", "Ni", "Ni", "Ni", "Ni", "Ni", "Ni", "Ni", "Ni", "Ni", "Ni", "Ni", "Ni", "Ni", "Ni", "Ni", "Ni", "Ni", "Ni", "Ni", "Ni", "Ni"], "cell": [[7.378801, -2.4596, 0.0], [2.4596, 7.378801, 0.0], [0.0, 0.0, 17.910358]], "positions": [[7.438631, 2.476388, 14.48722], [2.403589, 2.469751, 14.48722], [2.464828, 4.874749, 14.48722], [4.92111, 2.47307, 14.270593], [7.377391, 0.07139, 14.48722], [8.626785, 3.713868, 16.164908], [3.702307, 3.686595, 16.164908], [6.139912, 1.259544, 16.164908], [1.215434, 1.232271, 16.164908], [8.61051, 1.24327, 16.226609], [7.38071, -2.446131, 0.010574], [7.368129, 0.004478, 0.010574], [7.371718, 2.485651, 0.010574], [2.470501, 2.460488, 0.010574], [2.474091, 4.941661, 0.010574], [1.215434, 1.232271, 1.766598], [8.61051, 1.24327, 1.704898], [8.626785, 3.713868, 1.766598], [3.702307, 3.686595, 1.766598], [6.139912, 1.259544, 1.766598], [2.403589, 2.469751, 3.444287], [2.464828, 4.874749, 3.444287], [7.38071, -2.446131, 3.660914], [7.377391, 0.07139, 3.444287], [7.438631, 2.476388, 3.444287], [2.744877, 5.714895, 12.399466], [7.097343, -0.768756, 12.399466], [6.598485, 2.756437, 12.399466], [8.61051, 1.24327, 12.616093], [3.243735, 2.189702, 12.399466], [6.907353, 1.003731, 10.721777], [1.471248, 1.999712, 10.721777], [8.370971, 2.946427, 10.721777], [2.934866, 3.942408, 10.721777], [7.38071, -2.446131, 10.660077], [8.61051, 1.24327, 8.965753], [3.184647, 2.222439, 8.965753], [2.71214, 5.655807, 8.965753], [7.13008, -0.709668, 8.965753], [6.657572, 2.7237, 8.965753], [2.934866, 3.942408, 7.209729], [4.92111, 2.47307, 7.27143], [6.907353, 1.003731, 7.209729], [1.471248, 1.999712, 7.209729], [8.370971, 2.946427, 7.209729], [7.097343, -0.768756, 5.532041], [6.598485, 2.756437, 5.532041], [8.61051, 1.24327, 5.315414], [3.243735, 2.189702, 5.532041], [2.744877, 5.714895, 5.532041], [2.51943, 0.016788, 14.48722], [7.322789, 4.929351, 14.48722], [4.924429, -0.044452, 14.48722], [7.38071, -2.446131, 14.270593], [4.917791, 4.990591, 14.48722], [3.707585, 1.254267, 16.164908], [6.161908, -1.232606, 16.164908], [3.680312, 6.178745, 16.164908], [6.134635, 3.691872, 16.164908], [3.69131, -1.216331, 16.226609], [4.92111, 2.47307, 0.010574], [4.908528, 4.923678, 0.010574], [2.452518, 0.026051, 0.010574], [7.389702, 4.920088, 0.010574], [4.933691, 0.022461, 0.010574], [6.134635, 3.691872, 1.766598], [3.69131, -1.216331, 1.704898], [3.707585, 1.254267, 1.766598], [6.161908, -1.232606, 1.766598], [3.680312, 6.178745, 1.766598], [7.322789, 4.929351, 3.444287], [4.924429, -0.044452, 3.444287], [4.92111, 2.47307, 3.660914], [4.917791, 4.990591, 3.444287], [2.51943, 0.016788, 3.444287], [5.204477, 0.795695, 12.399466], [4.637742, 4.150444, 12.399466], [1.679284, 0.296837, 12.399466], [3.69131, -1.216331, 12.616093], [8.162935, 4.649302, 12.399466], [4.447753, 5.922931, 10.721777], [6.390448, 4.459313, 10.721777], [3.451771, 0.486826, 10.721777], [5.394467, -0.976792, 10.721777], [4.92111, 2.47307, 10.660077], [3.69131, -1.216331, 8.965753], [8.103848, 4.68204, 8.965753], [5.17174, 0.736607, 8.965753], [4.670479, 4.209532, 8.965753], [1.738372, 0.264099, 8.965753], [5.394467, -0.976792, 7.209729], [7.38071, -2.446131, 7.27143], [4.447753, 5.922931, 7.209729], [6.390448, 4.459313, 7.209729], [3.451771, 0.486826, 7.209729], [4.637742, 4.150444, 5.532041], [1.679284, 0.296837, 5.532041], [3.69131, -1.216331, 5.315414], [8.162935, 4.649302, 5.532041], [5.204477, 0.795695, 5.532041]]}}, {"cell": "Σ5(100) twist boundary with one In", "site": "in place of one Ni, with the grains slid, 12 neighbours at 2.61–2.64 Å and the next at 3.41", "energy_from_the_grain_eV": -0.891, "dft_version": "0.2.0", "k_mesh": [4, 4, 2], "energy_eV": -584286.091795764, "stress_GPa": [[0.3975, -0.0, -0.0], [-0.0, 0.3975, 0.0], [-0.0, 0.0, -1.2443]], "total_site_moment_bohr_magnetons": 79.25, "start_made_by": "relaxation in the learned potential PET-OMat", "start_angstrom": {"symbols": ["Ni", "Ni", "Ni", "Ni", "Ni", "Ni", "Ni", "Ni", "Ni", "Ni", "Ni", "Ni", "Ni", "Ni", "Ni", "Ni", "Ni", "Ni", "Ni", "Ni", "Ni", "Ni", "Ni", "Ni", "Ni", "Ni", "In", "Ni", "Ni", "Ni", "Ni", "Ni", "Ni", "Ni", "Ni", "Ni", "Ni", "Ni", "Ni", "Ni", "Ni", "Ni", "Ni", "Ni", "Ni", "Ni", "Ni", "Ni", "Ni", "Ni", "Ni", "Ni", "Ni", "Ni", "Ni", "Ni", "Ni", "Ni", "Ni", "Ni", "Ni", "Ni", "Ni", "Ni", "Ni", "Ni", "Ni", "Ni", "Ni", "Ni", "Ni", "Ni", "Ni", "Ni", "Ni", "Ni", "Ni", "Ni", "Ni", "Ni", "Ni", "Ni", "Ni", "Ni", "Ni", "Ni", "Ni", "Ni", "Ni", "Ni", "Ni", "Ni", "Ni", "Ni", "Ni", "Ni", "Ni", "Ni", "Ni", "Ni"], "cell": [[7.378801, -2.4596, 0.0], [2.4596, 7.378801, 0.0], [0.0, 0.0, 17.910358]], "positions": [[7.871224, 2.7172, 14.29672], [2.957982, 2.781267, 14.502427], [3.00232, 5.182504, 14.502427], [5.360273, 2.724212, 14.505976], [7.908995, 0.246747, 14.551274], [9.087343, 3.927409, 16.195367], [4.181453, 3.952666, 16.247428], [6.661471, 1.514726, 16.195367], [1.74711, 1.479755, 16.195367], [9.105279, 1.515838, 16.20175], [7.882708, -2.209163, 0.025782], [7.88511, 0.273222, 0.025782], [7.874308, 2.723194, 0.033791], [2.942654, 2.713679, 0.036855], [2.946721, 5.191663, 0.036855], [1.736817, 1.478369, 1.778579], [9.087927, 1.509563, 1.78009], [9.085958, 3.937702, 1.778579], [4.181453, 3.952666, 1.723401], [6.662856, 1.504432, 1.778579], [2.946068, 2.788263, 3.449446], [3.009317, 5.194418, 3.449446], [7.81177, -2.204266, 3.445115], [7.886205, 0.1992, 3.448664], [7.871224, 2.7172, 3.668455], [2.194728, 5.511137, 12.401153], [6.649057, -0.968383, 12.629675], [6.166171, 2.389427, 12.401153], [8.216531, 1.125451, 12.414339], [2.628067, 1.974102, 12.401153], [6.387111, 0.770893, 10.669125], [1.00014, 1.744702, 10.669125], [7.874546, 2.724712, 10.642423], [2.489533, 3.727228, 10.705684], [6.897765, -2.703498, 10.669042], [8.125123, 0.990677, 8.94501], [2.71609, 2.003726, 8.939983], [2.237644, 5.420855, 8.939983], [6.642411, -0.967254, 8.955392], [6.13103, 2.485226, 8.939983], [2.486552, 3.709943, 7.193791], [4.425099, 2.25269, 7.193875], [6.401037, 0.734262, 7.201316], [0.963509, 1.730775, 7.201316], [7.874546, 2.724712, 7.258236], [6.649057, -0.968383, 5.310724], [6.195299, 2.425648, 5.528049], [8.16308, 1.042888, 5.531446], [2.664287, 1.944974, 5.528049], [2.1656, 5.474916, 5.528049], [2.952023, 0.2576, 14.29672], [7.845114, 5.201422, 14.551274], [5.422477, 0.295372, 14.551274], [7.859318, -2.227056, 14.554823], [5.417327, 5.126503, 14.502427], [4.160436, 1.492338, 16.201666], [6.641054, -0.966535, 16.243959], [4.209578, 6.409396, 16.201666], [6.641781, 3.931649, 16.201666], [4.161548, -0.95147, 16.195451], [5.421866, 2.711968, 0.036855], [5.423577, 5.19118, 0.036855], [2.955107, 0.263594, 0.033791], [7.859923, 5.172039, 0.025782], [5.40508, 0.274395, 0.025782], [6.659133, 3.937923, 1.780173], [4.171841, -0.950085, 1.778496], [4.166711, 1.474986, 1.780173], [6.641054, -0.966535, 1.713824], [4.203303, 6.426748, 1.780173], [7.867904, 5.24897, 3.448664], [5.470025, 0.272582, 3.448664], [5.353276, 2.712298, 3.445897], [5.429241, 5.119506, 3.449446], [2.952023, 0.2576, 3.668455], [4.54568, 0.607563, 12.417888], [4.189456, 3.950816, 12.621539], [1.355618, -0.085798, 12.417888], [3.281704, -1.442798, 12.397604], [7.531641, 4.325053, 12.417888], [3.957863, 5.650123, 10.705684], [5.87937, 4.173951, 10.705684], [2.955345, 0.265112, 10.642423], [4.909165, -1.222323, 10.669125], [4.407814, 2.255671, 10.705601], [3.192551, -1.479067, 8.939983], [7.62192, 4.453184, 8.94501], [4.687101, 0.515027, 8.94501], [4.18281, 3.951945, 8.946379], [1.221974, 0.012253, 8.94501], [4.945796, -1.208397, 7.201316], [6.883839, -2.666868, 7.2014], [3.940578, 5.653104, 7.193791], [5.882351, 4.191236, 7.193791], [2.955345, 0.265112, 7.258236], [4.189456, 3.950816, 5.305561], [1.273055, -0.032347, 5.527897], [3.245484, -1.41367, 5.531598], [7.585092, 4.407616, 5.527897], [4.628243, 0.554112, 5.527897]]}, "relaxed_by_dft_angstrom": {"symbols": ["Ni", "Ni", "Ni", "Ni", "Ni", "Ni", "Ni", "Ni", "Ni", "Ni", "Ni", "Ni", "Ni", "Ni", "Ni", "Ni", "Ni", "Ni", "Ni", "Ni", "Ni", "Ni", "Ni", "Ni", "Ni", "Ni", "In", "Ni", "Ni", "Ni", "Ni", "Ni", "Ni", "Ni", "Ni", "Ni", "Ni", "Ni", "Ni", "Ni", "Ni", "Ni", "Ni", "Ni", "Ni", "Ni", "Ni", "Ni", "Ni", "Ni", "Ni", "Ni", "Ni", "Ni", "Ni", "Ni", "Ni", "Ni", "Ni", "Ni", "Ni", "Ni", "Ni", "Ni", "Ni", "Ni", "Ni", "Ni", "Ni", "Ni", "Ni", "Ni", "Ni", "Ni", "Ni", "Ni", "Ni", "Ni", "Ni", "Ni", "Ni", "Ni", "Ni", "Ni", "Ni", "Ni", "Ni", "Ni", "Ni", "Ni", "Ni", "Ni", "Ni", "Ni", "Ni", "Ni", "Ni", "Ni", "Ni", "Ni"], "cell": [[7.378801, -2.4596, 0.0], [2.4596, 7.378801, 0.0], [0.0, 0.0, 17.910358]], "positions": [[7.873346, 2.722497, 14.300393], [2.958359, 2.77469, 14.499507], [3.006338, 5.177884, 14.499507], [5.361553, 2.726711, 14.499507], [7.89937, 0.251211, 14.559521], [9.088438, 3.931063, 16.196371], [4.183945, 3.952297, 16.246937], [6.658253, 1.513932, 16.196371], [1.745579, 1.477989, 16.196371], [9.108159, 1.515724, 16.200807], [7.88154, -2.209988, 0.027193], [7.88663, 0.271091, 0.027193], [7.873346, 2.722497, 0.034091], [2.943362, 2.71469, 0.0359], [2.946337, 5.19288, 0.0359], [1.735193, 1.476676, 1.778941], [9.090222, 1.508965, 1.779739], [9.087125, 3.941449, 1.778941], [4.183945, 3.952297, 1.723091], [6.659566, 1.503546, 1.778941], [2.950028, 2.78018, 3.449167], [3.011827, 5.186214, 3.449167], [7.813677, -2.200002, 3.448566], [7.876644, 0.203228, 3.448566], [7.873346, 2.722497, 3.664119], [2.200046, 5.504463, 12.396804], [6.643546, -0.966903, 12.629232], [6.167845, 2.400132, 12.396804], [8.214528, 1.126897, 12.420763], [2.63178, 1.968398, 12.396804], [6.395061, 0.773878, 10.665973], [1.005526, 1.741181, 10.665973], [7.873346, 2.722497, 10.645311], [2.482964, 3.731015, 10.704375], [6.89203, -2.707685, 10.665973], [8.125797, 0.990567, 8.943583], [2.71551, 2.003987, 8.940064], [2.235635, 5.420732, 8.940064], [6.643546, -0.966903, 8.955137], [6.132255, 2.483863, 8.940064], [2.482128, 3.71183, 7.193397], [4.424413, 2.250481, 7.193397], [6.404959, 0.735511, 7.200723], [0.967159, 1.731284, 7.200723], [7.873346, 2.722497, 7.258555], [6.643546, -0.966903, 5.312856], [6.198047, 2.43718, 5.528047], [8.156803, 1.043943, 5.528541], [2.668828, 1.938195, 5.528047], [2.169843, 5.467415, 5.528047], [2.954145, 0.262897, 14.300393], [7.847322, 5.193784, 14.559521], [5.425431, 0.288921, 14.559521], [7.86166, -2.222727, 14.559521], [5.409532, 5.129905, 14.499507], [4.160918, 1.49771, 16.200807], [6.643546, -0.966903, 16.248896], [4.206972, 6.406884, 16.200807], [6.638532, 3.929271, 16.200807], [4.162711, -0.952196, 16.196371], [5.421553, 2.711714, 0.0359], [5.424528, 5.189905, 0.0359], [2.954145, 0.262897, 0.034091], [7.860061, 5.173903, 0.027193], [5.405551, 0.276181, 0.027193], [6.65647, 3.93603, 1.779739], [4.173097, -0.950883, 1.778941], [4.167677, 1.479773, 1.779739], [6.643546, -0.966903, 1.715744], [4.200213, 6.424822, 1.779739], [7.870047, 5.241767, 3.448566], [5.473415, 0.266195, 3.448566], [5.356063, 2.71838, 3.449167], [5.417862, 5.124415, 3.449167], [2.954145, 0.262897, 3.664119], [4.549745, 0.604079, 12.420763], [4.183945, 3.952297, 12.618017], [1.358545, -0.078285, 12.420763], [3.276511, -1.442604, 12.396804], [7.532164, 4.318098, 12.420763], [3.962663, 5.653278, 10.704375], [5.884926, 4.17358, 10.704375], [2.954145, 0.262897, 10.645311], [4.902764, -1.215388, 10.665973], [4.405227, 2.251317, 10.704375], [3.19278, -1.478193, 8.940064], [7.620894, 4.454428, 8.943583], [4.686076, 0.515348, 8.943583], [4.183945, 3.952297, 8.943936], [1.222215, 0.010445, 8.943583], [4.941131, -1.20549, 7.200723], [6.882132, -2.669317, 7.200723], [3.943478, 5.654114, 7.193397], [5.885762, 4.192765, 7.193397], [2.954145, 0.262897, 7.258555], [4.183945, 3.952297, 5.306934], [1.275591, -0.020561, 5.528541], [3.239463, -1.412402, 5.528047], [7.589888, 4.401051, 5.528541], [4.632699, 0.546355, 5.528541]]}}], "run_times": ["r²SCAN equation of state in the DFT code (1 atoms): 30 s on 16 vCPUs (AMD EPYC).", "vibrations with the learned potential PET-OMat (108 atoms): 71 s on 16 vCPUs (AMD EPYC).", "search for sites, and vibrations, with the learned potential PET-OMat, 4 runs (88 to 108 atoms): 93 to 154 s each on 16 vCPUs (Intel Xeon).", "r²SCAN relaxation, 3 runs (100 to 108 atoms): 260 to 815 s each on 16 vCPUs (AMD EPYC).", "search for the boundary's structure with the learned potential PET-OMat, 3 runs (88 to 100 atoms): 43 to 80 s each on 16 vCPUs (AMD EPYC, Intel Xeon).", "r²SCAN relaxation, 8 runs (88 to 100 atoms): 182 to 1,666 s each on 60 vCPUs (AMD EPYC)."]}